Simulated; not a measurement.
{"series": "N atoms in place of O in amorphous Ga–Zn oxide (Ga:Zn = 5:1)", "what_changes": "the site, named by the metals about the O that was taken out", "about": "These values are gathered from the members' own records, and the series may have further members that aren't given here. A pair of members is compared in the methods that have both. The methods disagree on it if two put it in opposite orders, each by more than any stated margin, and it's otherwise too close to tell if one is within that margin. Signs are counted likewise. A percentage is null where the mean size is within the margin. Agreement between methods doesn't show that they're right.", "quantities": [{"quantity": "the level (+1/−1) from the conduction edge, in eV", "methods_and_checks": ["Plane-wave PAW DFT in our DFT code, in periodic amorphous cells of about 72 metal atoms that a learned potential quenched and r²SCAN relaxed. r²SCAN found the structures, and the hybrids are single points there. DD-PBE0 has 1/ε∞ of exact exchange, and HISS is a double range-separated hybrid. Each site is an O that was chosen at random, apart from its cell's others. \"HSE06, relaxed\" is no single point, but has each structure converged again in HSE06. At each charge DFT relaxed starting structures about the site. Where a first round of those gave a form of the wanted sort, with an even number of electrons, a learned potential proposed more. The lowest form of that sort was taken, which needn't be the lowest in the cell. Where hops were searched, it then settled, step by step, into any lower minimum that it reaches with its charge kept, either over less than 0.2 eV or, if that minimum is no hop away, by a way no higher than its lowest hop. The film wasn't annealed about it. At −1 it's the ion N³⁻ at the chosen O's site, or within 2.5 Å of it. At 0 that N has one hole, and at +1 it's bonded to a neighbouring O, wherever the two then lie. A lone N with two holes, or one that is bonded to several O, wasn't searched. A single hole counts as trapped if two atoms have at least 0.45 of its spin in r²SCAN, by Hirshfeld's moments. r²SCAN tends to spread a hole, and to distort the film too little about it. It may find none where a hybrid would, and the hybrids' single points may bind one too weakly. That, or a missed form, would make the correlation energy U too low. A formation energy has the Fermi level at the same method's conduction edge, counts N from ½N₂ and O from ½O₂ at rest, and has Kumagai and Oba's correction for a charge's images. A level (q/q′) is the Fermi level at which those charges' lowest forms tie. Unless they say otherwise, levels are counted from the same method's conduction edge in the perfect cell, with its atoms at rest, so a positive one is in the band. The valence edge is that cell's highest filled level, and a level under it means that the holes would rather be in the band. Two charges' forms may lie at different places, and what is calculated from both then includes the energy of that move. A site that has no such form, as one that traps nothing, has no value. At 30 sites of ten such defects in three compositions, r²SCAN's search was repeated with up to twice the starts and other random shakes. Of their 55 forms, 51 kept their energy within 0.05 eV. The other four differed by 0.3 to 0.5 eV (20 to 35% of r²SCAN's mean gap), two each way, so a search can miss a lower form. In cells four times as large, relaxed again in r²SCAN at the lower cutoff and with no new search, 55 formation energies moved by 0.13 eV, and 39 levels by 0.12 (root mean squares; both about 9% of that gap). Those of charged added O, of two holes and of two trapped electrons moved by up to 0.5. At the same structures, 16 r²SCAN levels differed in VASP by 0.04 eV, and 47 formation energies by 0.08 (root mean squares; 3 and 6% of that gap). From each method's conduction edge, 27 two-electron levels of added O, and of N, F or Cl in an O's place, lay on average 0.60 eV higher in r²SCAN than in the RPA with G₀W₀'s edge, and 0.42 higher in HSE06 (20 and 14% of G₀W₀'s gap). DD-PBE0's and HISS's differed from the RPA's by 2 and 4% of it (root mean squares). No energy or level of this defect in an amorphous film was compared with a measurement, so those and their trends with composition are unchecked. In crystals, the enthalpies of making Zn₃N₂, GaN and InN from their metals' oxides and N₂, with O₂ given off, were compared with measured ones, at 298 K and with r²SCAN's harmonic modes. HSE06's were 8% too low (0.39 eV for each N; a root mean square), which misses our bar of 0.2 eV, DD-PBE0's 8%, r²SCAN's 6% and HISS's 3%. HSE06's changes between metals were off by 22% of the measured changes, within our bar of 50%. In crystalline ZnO, the (0/−1) level's depth under the conduction edge was compared with a measured optical threshold. HSE06's was 45% too shallow (0.95 eV), which misses our bar of 0.3 eV, r²SCAN's 72%, DD-PBE0's 30% and HISS's 27%, though a threshold can overstate a level's depth. There HSE06 puts most of the neutral form's hole on N, as is observed. The level's change between oxides is unchecked. HSE06's gap of amorphous InGaZnO₄ is 21% under measured ones, and DD-PBE0's and HISS's are 8 to 9% over."], "members": [{"member": "cell 1, site 136 (Ga3)", "r²SCAN": -1.24, "HSE06": -1.5, "DD-PBE0": -2.07, "HISS": -1.96, "HSE06, relaxed": -1.51}, {"member": "cell 1, site 151 (Ga2Zn2)", "note": "Its charges' forms lie 2.1 Å apart.", "r²SCAN": -1.33, "HSE06": -1.55, "DD-PBE0": -2.11, "HISS": -1.96, "HSE06, relaxed": -1.57}, {"member": "cell 2, site 108 (Ga3)", "r²SCAN": -1.58, "HSE06": -1.85, "DD-PBE0": -2.45, "HISS": -2.41, "HSE06, relaxed": -1.87}, {"member": "cell 2, site 161 (Ga3)", "note": "Its defect led to a lower form of the cell. ", "r²SCAN": -1.33, "HSE06": -1.58, "DD-PBE0": -2.15, "HISS": -2.01, "HSE06, relaxed": -1.6}, {"member": "cell 3, site 145 (Ga3)", "r²SCAN": -0.52, "HSE06": -0.78, "DD-PBE0": -1.38, "HISS": -1.33, "HSE06, relaxed": -0.8}, {"member": "cell 3, site 162 (Ga3)", "r²SCAN": -1.16, "HSE06": -1.4, "DD-PBE0": -1.96, "HISS": -1.84, "HSE06, relaxed": -1.43}, {"member": "cell 4, site 130 (Ga3)", "r²SCAN": -1.42, "HSE06": -1.64, "DD-PBE0": -2.21, "HISS": -2.13, "HSE06, relaxed": -1.66}, {"member": "cell 4, site 169 (Ga3)", "r²SCAN": -1.54, "HSE06": -1.77, "DD-PBE0": -2.32, "HISS": -2.19, "HSE06, relaxed": -1.78}, {"member": "cell 5, site 133 (Ga2Zn)", "r²SCAN": -1.24, "HSE06": -1.52, "DD-PBE0": -2.11, "HISS": -2.06, "HSE06, relaxed": -1.55}, {"member": "cell 5, site 72 (Ga3)", "r²SCAN": -1.44, "HSE06": -1.69, "DD-PBE0": -2.27, "HISS": -2.26, "HSE06, relaxed": -1.7}, {"member": "cell 6, site 113 (Ga3)", "r²SCAN": -1.73, "HSE06": -2.01, "DD-PBE0": -2.59, "HISS": -2.5, "HSE06, relaxed": -2.03}, {"member": "cell 6, site 141 (Ga2Zn)", "r²SCAN": -1.41, "HSE06": -1.65, "DD-PBE0": -2.2, "HISS": -2.09, "HSE06, relaxed": -1.67}, {"member": "cell 7, site 167 (Ga2Zn)", "r²SCAN": -1.24, "HSE06": -1.46, "DD-PBE0": -2.01, "HISS": -1.86, "HSE06, relaxed": -1.48}, {"member": "cell 7, site 93 (Ga3)", "note": "Its charges' forms lie 2.5 Å apart.", "r²SCAN": -1.03, "HSE06": -1.23, "DD-PBE0": -1.75, "HISS": -1.54, "HSE06, relaxed": -1.26}, {"member": "cell 8, site 132 (Ga3)", "r²SCAN": -1.38, "HSE06": -1.6, "DD-PBE0": -2.17, "HISS": -2.04, "HSE06, relaxed": -1.61}, {"member": "cell 8, site 161 (Ga2Zn)", "r²SCAN": -1.48, "HSE06": -1.72, "DD-PBE0": -2.3, "HISS": -2.23, "HSE06, relaxed": -1.74}], "agreement": {"margin": 0.05, "all methods": {"on_each_member's_sign": {"agree": 16, "disagree": 0}, "on_each_pair's_order": {"agree": 97, "disagree": 2, "too_close_to_tell": 21}}, "HSE06 against r²SCAN": {"on_each_member's_sign": {"agree": 16, "disagree": 0}, "on_each_pair's_order": {"agree": 104, "disagree": 0, "too_close_to_tell": 16}, "mean_difference": -0.242, "mean_absolute_difference_as_percent_of_the_mean_size": 18.4, "mean_absolute_difference_in_changes_between_members_as_percent_of_their_mean_size": 9.6}, "DD-PBE0 against r²SCAN": {"on_each_member's_sign": {"agree": 16, "disagree": 0}, "on_each_pair's_order": {"agree": 100, "disagree": 0, "too_close_to_tell": 20}, "mean_difference": -0.811, "mean_absolute_difference_as_percent_of_the_mean_size": 61.6, "mean_absolute_difference_in_changes_between_members_as_percent_of_their_mean_size": 16.8}, "HISS against r²SCAN": {"on_each_member's_sign": {"agree": 16, "disagree": 0}, "on_each_pair's_order": {"agree": 98, "disagree": 2, "too_close_to_tell": 20}, "mean_difference": -0.709, "mean_absolute_difference_as_percent_of_the_mean_size": 53.8, "mean_absolute_difference_in_changes_between_members_as_percent_of_their_mean_size": 35.6}, "HSE06, relaxed against r²SCAN": {"on_each_member's_sign": {"agree": 16, "disagree": 0}, "on_each_pair's_order": {"agree": 103, "disagree": 0, "too_close_to_tell": 17}, "mean_difference": -0.262, "mean_absolute_difference_as_percent_of_the_mean_size": 19.9, "mean_absolute_difference_in_changes_between_members_as_percent_of_their_mean_size": 10.0}}}, {"quantity": "the level (+1/0) from the conduction edge, in eV", "methods_and_checks": ["Plane-wave PAW DFT in our DFT code, in periodic amorphous cells of about 72 metal atoms that a learned potential quenched and r²SCAN relaxed. r²SCAN found the structures, and the hybrids are single points there. DD-PBE0 has 1/ε∞ of exact exchange, and HISS is a double range-separated hybrid. Each site is an O that was chosen at random, apart from its cell's others. \"HSE06, relaxed\" is no single point, but has each structure converged again in HSE06. At each charge DFT relaxed starting structures about the site. Where a first round of those gave a form of the wanted sort, with an even number of electrons, a learned potential proposed more. The lowest form of that sort was taken, which needn't be the lowest in the cell. Where hops were searched, it then settled, step by step, into any lower minimum that it reaches with its charge kept, either over less than 0.2 eV or, if that minimum is no hop away, by a way no higher than its lowest hop. The film wasn't annealed about it. At −1 it's the ion N³⁻ at the chosen O's site, or within 2.5 Å of it. At 0 that N has one hole, and at +1 it's bonded to a neighbouring O, wherever the two then lie. A lone N with two holes, or one that is bonded to several O, wasn't searched. A single hole counts as trapped if two atoms have at least 0.45 of its spin in r²SCAN, by Hirshfeld's moments. r²SCAN tends to spread a hole, and to distort the film too little about it. It may find none where a hybrid would, and the hybrids' single points may bind one too weakly. That, or a missed form, would make the correlation energy U too low. A formation energy has the Fermi level at the same method's conduction edge, counts N from ½N₂ and O from ½O₂ at rest, and has Kumagai and Oba's correction for a charge's images. A level (q/q′) is the Fermi level at which those charges' lowest forms tie. Unless they say otherwise, levels are counted from the same method's conduction edge in the perfect cell, with its atoms at rest, so a positive one is in the band. The valence edge is that cell's highest filled level, and a level under it means that the holes would rather be in the band. Two charges' forms may lie at different places, and what is calculated from both then includes the energy of that move. A site that has no such form, as one that traps nothing, has no value. At 30 sites of ten such defects in three compositions, r²SCAN's search was repeated with up to twice the starts and other random shakes. Of their 55 forms, 51 kept their energy within 0.05 eV. The other four differed by 0.3 to 0.5 eV (20 to 35% of r²SCAN's mean gap), two each way, so a search can miss a lower form. In cells four times as large, relaxed again in r²SCAN at the lower cutoff and with no new search, 55 formation energies moved by 0.13 eV, and 39 levels by 0.12 (root mean squares; both about 9% of that gap). Those of charged added O, of two holes and of two trapped electrons moved by up to 0.5. At the same structures, 16 r²SCAN levels differed in VASP by 0.04 eV, and 47 formation energies by 0.08 (root mean squares; 3 and 6% of that gap). From each method's conduction edge, 27 two-electron levels of added O, and of N, F or Cl in an O's place, lay on average 0.60 eV higher in r²SCAN than in the RPA with G₀W₀'s edge, and 0.42 higher in HSE06 (20 and 14% of G₀W₀'s gap). DD-PBE0's and HISS's differed from the RPA's by 2 and 4% of it (root mean squares). No energy or level of this defect in an amorphous film was compared with a measurement, so those and their trends with composition are unchecked. In crystals, the enthalpies of making Zn₃N₂, GaN and InN from their metals' oxides and N₂, with O₂ given off, were compared with measured ones, at 298 K and with r²SCAN's harmonic modes. HSE06's were 8% too low (0.39 eV for each N; a root mean square), which misses our bar of 0.2 eV, DD-PBE0's 8%, r²SCAN's 6% and HISS's 3%. HSE06's changes between metals were off by 22% of the measured changes, within our bar of 50%. In crystalline ZnO, the (0/−1) level's depth under the conduction edge was compared with a measured optical threshold. HSE06's was 45% too shallow (0.95 eV), which misses our bar of 0.3 eV, r²SCAN's 72%, DD-PBE0's 30% and HISS's 27%, though a threshold can overstate a level's depth. There HSE06 puts most of the neutral form's hole on N, as is observed. The level's change between oxides is unchecked. HSE06's gap of amorphous InGaZnO₄ is 21% under measured ones, and DD-PBE0's and HISS's are 8 to 9% over."], "members": [{"member": "cell 1, site 136 (Ga3)", "r²SCAN": -1.47, "HSE06": -1.62, "DD-PBE0": -2.29, "HISS": -2.31, "HSE06, relaxed": -1.63}, {"member": "cell 1, site 151 (Ga2Zn2)", "note": "Its charges' forms lie 2.2 Å apart.", "r²SCAN": -1.36, "HSE06": -1.34, "DD-PBE0": -1.9, "HISS": -1.78, "HSE06, relaxed": -1.38}, {"member": "cell 2, site 108 (Ga3)", "r²SCAN": -1.74, "HSE06": -1.88, "DD-PBE0": -2.55, "HISS": -2.65, "HSE06, relaxed": -1.9}, {"member": "cell 2, site 161 (Ga3)", "note": "Its defect led to a lower form of the cell. ", "r²SCAN": -1.83, "HSE06": -1.97, "DD-PBE0": -2.59, "HISS": -2.56, "HSE06, relaxed": -1.98}, {"member": "cell 3, site 145 (Ga3)", "r²SCAN": -0.21, "HSE06": -0.37, "DD-PBE0": -1.03, "HISS": -1.11, "HSE06, relaxed": -0.38}, {"member": "cell 3, site 162 (Ga3)", "r²SCAN": -1.26, "HSE06": -1.39, "DD-PBE0": -2.02, "HISS": -2.02, "HSE06, relaxed": -1.41}, {"member": "cell 4, site 130 (Ga3)", "r²SCAN": -1.49, "HSE06": -1.63, "DD-PBE0": -2.28, "HISS": -2.33, "HSE06, relaxed": -1.65}, {"member": "cell 4, site 169 (Ga3)", "r²SCAN": -1.81, "HSE06": -1.92, "DD-PBE0": -2.55, "HISS": -2.54, "HSE06, relaxed": -1.92}, {"member": "cell 5, site 133 (Ga2Zn)", "r²SCAN": -1.43, "HSE06": -1.53, "DD-PBE0": -2.14, "HISS": -2.13, "HSE06, relaxed": -1.56}, {"member": "cell 5, site 72 (Ga3)", "r²SCAN": -1.81, "HSE06": -1.97, "DD-PBE0": -2.62, "HISS": -2.74, "HSE06, relaxed": -1.98}, {"member": "cell 6, site 113 (Ga3)", "r²SCAN": -1.84, "HSE06": -1.99, "DD-PBE0": -2.62, "HISS": -2.6, "HSE06, relaxed": -2.01}, {"member": "cell 6, site 141 (Ga2Zn)", "r²SCAN": -1.74, "HSE06": -1.81, "DD-PBE0": -2.4, "HISS": -2.39, "HSE06, relaxed": -1.83}, {"member": "cell 7, site 167 (Ga2Zn)", "r²SCAN": -1.3, "HSE06": -1.4, "DD-PBE0": -2.01, "HISS": -1.99, "HSE06, relaxed": -1.41}, {"member": "cell 7, site 93 (Ga3)", "note": "Its charges' forms lie 2.5 Å apart.", "r²SCAN": -0.62, "HSE06": -0.66, "DD-PBE0": -1.19, "HISS": -1.05, "HSE06, relaxed": -0.68}, {"member": "cell 8, site 132 (Ga3)", "r²SCAN": -1.77, "HSE06": -1.88, "DD-PBE0": -2.52, "HISS": -2.49, "HSE06, relaxed": -1.89}, {"member": "cell 8, site 161 (Ga2Zn)", "r²SCAN": -1.69, "HSE06": -1.78, "DD-PBE0": -2.41, "HISS": -2.42, "HSE06, relaxed": -1.79}], "agreement": {"margin": 0.05, "all methods": {"on_each_member's_sign": {"agree": 16, "disagree": 0}, "on_each_pair's_order": {"agree": 98, "disagree": 5, "too_close_to_tell": 17}}, "HSE06 against r²SCAN": {"on_each_member's_sign": {"agree": 16, "disagree": 0}, "on_each_pair's_order": {"agree": 101, "disagree": 1, "too_close_to_tell": 18}, "mean_difference": -0.111, "mean_absolute_difference_as_percent_of_the_mean_size": 7.7, "mean_absolute_difference_in_changes_between_members_as_percent_of_their_mean_size": 11.1}, "DD-PBE0 against r²SCAN": {"on_each_member's_sign": {"agree": 16, "disagree": 0}, "on_each_pair's_order": {"agree": 100, "disagree": 2, "too_close_to_tell": 18}, "mean_difference": -0.734, "mean_absolute_difference_as_percent_of_the_mean_size": 50.3, "mean_absolute_difference_in_changes_between_members_as_percent_of_their_mean_size": 19.4}, "HISS against r²SCAN": {"on_each_member's_sign": {"agree": 16, "disagree": 0}, "on_each_pair's_order": {"agree": 98, "disagree": 5, "too_close_to_tell": 17}, "mean_difference": -0.734, "mean_absolute_difference_as_percent_of_the_mean_size": 50.2, "mean_absolute_difference_in_changes_between_members_as_percent_of_their_mean_size": 34.2}, "HSE06, relaxed against r²SCAN": {"on_each_member's_sign": {"agree": 16, "disagree": 0}, "on_each_pair's_order": {"agree": 101, "disagree": 0, "too_close_to_tell": 19}, "mean_difference": -0.127, "mean_absolute_difference_as_percent_of_the_mean_size": 8.7, "mean_absolute_difference_in_changes_between_members_as_percent_of_their_mean_size": 10.3}}}, {"quantity": "the level (0/−1) from the conduction edge, in eV", "methods_and_checks": ["Plane-wave PAW DFT in our DFT code, in periodic amorphous cells of about 72 metal atoms that a learned potential quenched and r²SCAN relaxed. r²SCAN found the structures, and the hybrids are single points there. DD-PBE0 has 1/ε∞ of exact exchange, and HISS is a double range-separated hybrid. Each site is an O that was chosen at random, apart from its cell's others. \"HSE06, relaxed\" is no single point, but has each structure converged again in HSE06. At each charge DFT relaxed starting structures about the site. Where a first round of those gave a form of the wanted sort, with an even number of electrons, a learned potential proposed more. The lowest form of that sort was taken, which needn't be the lowest in the cell. Where hops were searched, it then settled, step by step, into any lower minimum that it reaches with its charge kept, either over less than 0.2 eV or, if that minimum is no hop away, by a way no higher than its lowest hop. The film wasn't annealed about it. At −1 it's the ion N³⁻ at the chosen O's site, or within 2.5 Å of it. At 0 that N has one hole, and at +1 it's bonded to a neighbouring O, wherever the two then lie. A lone N with two holes, or one that is bonded to several O, wasn't searched. A single hole counts as trapped if two atoms have at least 0.45 of its spin in r²SCAN, by Hirshfeld's moments. r²SCAN tends to spread a hole, and to distort the film too little about it. It may find none where a hybrid would, and the hybrids' single points may bind one too weakly. That, or a missed form, would make the correlation energy U too low. A formation energy has the Fermi level at the same method's conduction edge, counts N from ½N₂ and O from ½O₂ at rest, and has Kumagai and Oba's correction for a charge's images. A level (q/q′) is the Fermi level at which those charges' lowest forms tie. Unless they say otherwise, levels are counted from the same method's conduction edge in the perfect cell, with its atoms at rest, so a positive one is in the band. The valence edge is that cell's highest filled level, and a level under it means that the holes would rather be in the band. Two charges' forms may lie at different places, and what is calculated from both then includes the energy of that move. A site that has no such form, as one that traps nothing, has no value. At 30 sites of ten such defects in three compositions, r²SCAN's search was repeated with up to twice the starts and other random shakes. Of their 55 forms, 51 kept their energy within 0.05 eV. The other four differed by 0.3 to 0.5 eV (20 to 35% of r²SCAN's mean gap), two each way, so a search can miss a lower form. In cells four times as large, relaxed again in r²SCAN at the lower cutoff and with no new search, 55 formation energies moved by 0.13 eV, and 39 levels by 0.12 (root mean squares; both about 9% of that gap). Those of charged added O, of two holes and of two trapped electrons moved by up to 0.5. At the same structures, 16 r²SCAN levels differed in VASP by 0.04 eV, and 47 formation energies by 0.08 (root mean squares; 3 and 6% of that gap). From each method's conduction edge, 27 two-electron levels of added O, and of N, F or Cl in an O's place, lay on average 0.60 eV higher in r²SCAN than in the RPA with G₀W₀'s edge, and 0.42 higher in HSE06 (20 and 14% of G₀W₀'s gap). DD-PBE0's and HISS's differed from the RPA's by 2 and 4% of it (root mean squares). No energy or level of this defect in an amorphous film was compared with a measurement, so those and their trends with composition are unchecked. In crystals, the enthalpies of making Zn₃N₂, GaN and InN from their metals' oxides and N₂, with O₂ given off, were compared with measured ones, at 298 K and with r²SCAN's harmonic modes. HSE06's were 8% too low (0.39 eV for each N; a root mean square), which misses our bar of 0.2 eV, DD-PBE0's 8%, r²SCAN's 6% and HISS's 3%. HSE06's changes between metals were off by 22% of the measured changes, within our bar of 50%. In crystalline ZnO, the (0/−1) level's depth under the conduction edge was compared with a measured optical threshold. HSE06's was 45% too shallow (0.95 eV), which misses our bar of 0.3 eV, r²SCAN's 72%, DD-PBE0's 30% and HISS's 27%, though a threshold can overstate a level's depth. There HSE06 puts most of the neutral form's hole on N, as is observed. The level's change between oxides is unchecked. HSE06's gap of amorphous InGaZnO₄ is 21% under measured ones, and DD-PBE0's and HISS's are 8 to 9% over."], "members": [{"member": "cell 1, site 136 (Ga3)", "r²SCAN": -1.0, "HSE06": -1.37, "DD-PBE0": -1.84, "HISS": -1.6, "HSE06, relaxed": -1.39}, {"member": "cell 1, site 151 (Ga2Zn2)", "r²SCAN": -1.3, "HSE06": -1.76, "DD-PBE0": -2.31, "HISS": -2.14, "HSE06, relaxed": -1.76}, {"member": "cell 2, site 108 (Ga3)", "r²SCAN": -1.41, "HSE06": -1.82, "DD-PBE0": -2.35, "HISS": -2.18, "HSE06, relaxed": -1.84}, {"member": "cell 2, site 161 (Ga3)", "note": "Its defect led to a lower form of the cell. ", "r²SCAN": -0.84, "HSE06": -1.2, "DD-PBE0": -1.7, "HISS": -1.45, "HSE06, relaxed": -1.22}, {"member": "cell 3, site 145 (Ga3)", "r²SCAN": -0.82, "HSE06": -1.2, "DD-PBE0": -1.72, "HISS": -1.54, "HSE06, relaxed": -1.22}, {"member": "cell 3, site 162 (Ga3)", "r²SCAN": -1.05, "HSE06": -1.41, "DD-PBE0": -1.91, "HISS": -1.66, "HSE06, relaxed": -1.44}, {"member": "cell 4, site 130 (Ga3)", "r²SCAN": -1.36, "HSE06": -1.65, "DD-PBE0": -2.14, "HISS": -1.92, "HSE06, relaxed": -1.67}, {"member": "cell 4, site 169 (Ga3)", "r²SCAN": -1.27, "HSE06": -1.62, "DD-PBE0": -2.1, "HISS": -1.83, "HSE06, relaxed": -1.64}, {"member": "cell 5, site 133 (Ga2Zn)", "r²SCAN": -1.06, "HSE06": -1.51, "DD-PBE0": -2.07, "HISS": -1.98, "HSE06, relaxed": -1.54}, {"member": "cell 5, site 72 (Ga3)", "r²SCAN": -1.07, "HSE06": -1.42, "DD-PBE0": -1.93, "HISS": -1.77, "HSE06, relaxed": -1.43}, {"member": "cell 6, site 113 (Ga3)", "r²SCAN": -1.61, "HSE06": -2.02, "DD-PBE0": -2.56, "HISS": -2.41, "HSE06, relaxed": -2.05}, {"member": "cell 6, site 141 (Ga2Zn)", "r²SCAN": -1.07, "HSE06": -1.48, "DD-PBE0": -2.0, "HISS": -1.79, "HSE06, relaxed": -1.5}, {"member": "cell 7, site 167 (Ga2Zn)", "r²SCAN": -1.19, "HSE06": -1.52, "DD-PBE0": -2.0, "HISS": -1.73, "HSE06, relaxed": -1.54}, {"member": "cell 7, site 93 (Ga3)", "r²SCAN": -1.44, "HSE06": -1.81, "DD-PBE0": -2.31, "HISS": -2.04, "HSE06, relaxed": -1.84}, {"member": "cell 8, site 132 (Ga3)", "r²SCAN": -0.99, "HSE06": -1.32, "DD-PBE0": -1.81, "HISS": -1.6, "HSE06, relaxed": -1.34}, {"member": "cell 8, site 161 (Ga2Zn)", "r²SCAN": -1.28, "HSE06": -1.66, "DD-PBE0": -2.19, "HISS": -2.03, "HSE06, relaxed": -1.68}], "agreement": {"margin": 0.05, "all methods": {"on_each_member's_sign": {"agree": 16, "disagree": 0}, "on_each_pair's_order": {"agree": 92, "disagree": 7, "too_close_to_tell": 21}}, "HSE06 against r²SCAN": {"on_each_member's_sign": {"agree": 16, "disagree": 0}, "on_each_pair's_order": {"agree": 99, "disagree": 1, "too_close_to_tell": 20}, "mean_difference": -0.376, "mean_absolute_difference_as_percent_of_the_mean_size": 32.0, "mean_absolute_difference_in_changes_between_members_as_percent_of_their_mean_size": 19.7}, "DD-PBE0 against r²SCAN": {"on_each_member's_sign": {"agree": 16, "disagree": 0}, "on_each_pair's_order": {"agree": 98, "disagree": 2, "too_close_to_tell": 20}, "mean_difference": -0.886, "mean_absolute_difference_as_percent_of_the_mean_size": 75.6, "mean_absolute_difference_in_changes_between_members_as_percent_of_their_mean_size": 30.5}, "HISS against r²SCAN": {"on_each_member's_sign": {"agree": 16, "disagree": 0}, "on_each_pair's_order": {"agree": 94, "disagree": 7, "too_close_to_tell": 19}, "mean_difference": -0.682, "mean_absolute_difference_as_percent_of_the_mean_size": 58.2, "mean_absolute_difference_in_changes_between_members_as_percent_of_their_mean_size": 50.0}, "HSE06, relaxed against r²SCAN": {"on_each_member's_sign": {"agree": 16, "disagree": 0}, "on_each_pair's_order": {"agree": 100, "disagree": 1, "too_close_to_tell": 19}, "mean_difference": -0.396, "mean_absolute_difference_as_percent_of_the_mean_size": 33.8, "mean_absolute_difference_in_changes_between_members_as_percent_of_their_mean_size": 19.8}}}, {"quantity": "the level (+1/−1) over the valence edge, in eV", "methods_and_checks": ["Plane-wave PAW DFT in our DFT code, in periodic amorphous cells of about 72 metal atoms that a learned potential quenched and r²SCAN relaxed. r²SCAN found the structures, and the hybrids are single points there. DD-PBE0 has 1/ε∞ of exact exchange, and HISS is a double range-separated hybrid. Each site is an O that was chosen at random, apart from its cell's others. \"HSE06, relaxed\" is no single point, but has each structure converged again in HSE06. At each charge DFT relaxed starting structures about the site. Where a first round of those gave a form of the wanted sort, with an even number of electrons, a learned potential proposed more. The lowest form of that sort was taken, which needn't be the lowest in the cell. Where hops were searched, it then settled, step by step, into any lower minimum that it reaches with its charge kept, either over less than 0.2 eV or, if that minimum is no hop away, by a way no higher than its lowest hop. The film wasn't annealed about it. At −1 it's the ion N³⁻ at the chosen O's site, or within 2.5 Å of it. At 0 that N has one hole, and at +1 it's bonded to a neighbouring O, wherever the two then lie. A lone N with two holes, or one that is bonded to several O, wasn't searched. A single hole counts as trapped if two atoms have at least 0.45 of its spin in r²SCAN, by Hirshfeld's moments. r²SCAN tends to spread a hole, and to distort the film too little about it. It may find none where a hybrid would, and the hybrids' single points may bind one too weakly. That, or a missed form, would make the correlation energy U too low. A formation energy has the Fermi level at the same method's conduction edge, counts N from ½N₂ and O from ½O₂ at rest, and has Kumagai and Oba's correction for a charge's images. A level (q/q′) is the Fermi level at which those charges' lowest forms tie. Unless they say otherwise, levels are counted from the same method's conduction edge in the perfect cell, with its atoms at rest, so a positive one is in the band. The valence edge is that cell's highest filled level, and a level under it means that the holes would rather be in the band. Two charges' forms may lie at different places, and what is calculated from both then includes the energy of that move. A site that has no such form, as one that traps nothing, has no value. At 30 sites of ten such defects in three compositions, r²SCAN's search was repeated with up to twice the starts and other random shakes. Of their 55 forms, 51 kept their energy within 0.05 eV. The other four differed by 0.3 to 0.5 eV (20 to 35% of r²SCAN's mean gap), two each way, so a search can miss a lower form. In cells four times as large, relaxed again in r²SCAN at the lower cutoff and with no new search, 55 formation energies moved by 0.13 eV, and 39 levels by 0.12 (root mean squares; both about 9% of that gap). Those of charged added O, of two holes and of two trapped electrons moved by up to 0.5. At the same structures, 16 r²SCAN levels differed in VASP by 0.04 eV, and 47 formation energies by 0.08 (root mean squares; 3 and 6% of that gap). From each method's conduction edge, 27 two-electron levels of added O, and of N, F or Cl in an O's place, lay on average 0.60 eV higher in r²SCAN than in the RPA with G₀W₀'s edge, and 0.42 higher in HSE06 (20 and 14% of G₀W₀'s gap). DD-PBE0's and HISS's differed from the RPA's by 2 and 4% of it (root mean squares). No energy or level of this defect in an amorphous film was compared with a measurement, so those and their trends with composition are unchecked. In crystals, the enthalpies of making Zn₃N₂, GaN and InN from their metals' oxides and N₂, with O₂ given off, were compared with measured ones, at 298 K and with r²SCAN's harmonic modes. HSE06's were 8% too low (0.39 eV for each N; a root mean square), which misses our bar of 0.2 eV, DD-PBE0's 8%, r²SCAN's 6% and HISS's 3%. HSE06's changes between metals were off by 22% of the measured changes, within our bar of 50%. In crystalline ZnO, the (0/−1) level's depth under the conduction edge was compared with a measured optical threshold. HSE06's was 45% too shallow (0.95 eV), which misses our bar of 0.3 eV, r²SCAN's 72%, DD-PBE0's 30% and HISS's 27%, though a threshold can overstate a level's depth. There HSE06 puts most of the neutral form's hole on N, as is observed. The level's change between oxides is unchecked. HSE06's gap of amorphous InGaZnO₄ is 21% under measured ones, and DD-PBE0's and HISS's are 8 to 9% over."], "members": [{"member": "cell 1, site 136 (Ga3)", "r²SCAN": 0.93, "HSE06": 1.89, "DD-PBE0": 2.62, "HISS": 2.39, "HSE06, relaxed": 1.92}, {"member": "cell 1, site 151 (Ga2Zn2)", "note": "Its charges' forms lie 2.1 Å apart.", "r²SCAN": 0.84, "HSE06": 1.83, "DD-PBE0": 2.58, "HISS": 2.39, "HSE06, relaxed": 1.86}, {"member": "cell 2, site 108 (Ga3)", "r²SCAN": 0.56, "HSE06": 1.48, "DD-PBE0": 2.18, "HISS": 1.84, "HSE06, relaxed": 1.5}, {"member": "cell 2, site 161 (Ga3)", "note": "Its defect led to a lower form of the cell. ", "r²SCAN": 1.07, "HSE06": 1.99, "DD-PBE0": 2.74, "HISS": 2.54, "HSE06, relaxed": 2.0}, {"member": "cell 3, site 145 (Ga3)", "r²SCAN": 1.6, "HSE06": 2.56, "DD-PBE0": 3.28, "HISS": 2.97, "HSE06, relaxed": 2.6}, {"member": "cell 3, site 162 (Ga3)", "r²SCAN": 0.96, "HSE06": 1.95, "DD-PBE0": 2.69, "HISS": 2.46, "HSE06, relaxed": 1.97}, {"member": "cell 4, site 130 (Ga3)", "r²SCAN": 0.74, "HSE06": 1.68, "DD-PBE0": 2.44, "HISS": 2.26, "HSE06, relaxed": 1.68}, {"member": "cell 4, site 169 (Ga3)", "r²SCAN": 0.62, "HSE06": 1.56, "DD-PBE0": 2.32, "HISS": 2.2, "HSE06, relaxed": 1.56}, {"member": "cell 5, site 133 (Ga2Zn)", "r²SCAN": 0.99, "HSE06": 1.88, "DD-PBE0": 2.6, "HISS": 2.38, "HSE06, relaxed": 1.86}, {"member": "cell 5, site 72 (Ga3)", "r²SCAN": 0.79, "HSE06": 1.7, "DD-PBE0": 2.43, "HISS": 2.18, "HSE06, relaxed": 1.7}, {"member": "cell 6, site 113 (Ga3)", "r²SCAN": 0.42, "HSE06": 1.37, "DD-PBE0": 2.09, "HISS": 1.82, "HSE06, relaxed": 1.39}, {"member": "cell 6, site 141 (Ga2Zn)", "r²SCAN": 0.75, "HSE06": 1.73, "DD-PBE0": 2.48, "HISS": 2.24, "HSE06, relaxed": 1.75}, {"member": "cell 7, site 167 (Ga2Zn)", "r²SCAN": 1.01, "HSE06": 2.04, "DD-PBE0": 2.8, "HISS": 2.59, "HSE06, relaxed": 2.05}, {"member": "cell 7, site 93 (Ga3)", "note": "Its charges' forms lie 2.5 Å apart.", "r²SCAN": 1.23, "HSE06": 2.26, "DD-PBE0": 3.06, "HISS": 2.9, "HSE06, relaxed": 2.27}, {"member": "cell 8, site 132 (Ga3)", "r²SCAN": 1.01, "HSE06": 2.03, "DD-PBE0": 2.78, "HISS": 2.59, "HSE06, relaxed": 2.05}, {"member": "cell 8, site 161 (Ga2Zn)", "r²SCAN": 0.9, "HSE06": 1.91, "DD-PBE0": 2.65, "HISS": 2.41, "HSE06, relaxed": 1.92}], "agreement": {"margin": 0.05, "all methods": {"on_each_member's_sign": {"agree": 16, "disagree": 0}, "on_each_pair's_order": {"agree": 96, "disagree": 3, "too_close_to_tell": 21}}, "HSE06 against r²SCAN": {"on_each_member's_sign": {"agree": 16, "disagree": 0}, "on_each_pair's_order": {"agree": 101, "disagree": 0, "too_close_to_tell": 19}, "mean_difference": 0.965, "mean_absolute_difference_as_percent_of_the_mean_size": 107.1, "mean_absolute_difference_in_changes_between_members_as_percent_of_their_mean_size": 16.9}, "DD-PBE0 against r²SCAN": {"on_each_member's_sign": {"agree": 16, "disagree": 0}, "on_each_pair's_order": {"agree": 100, "disagree": 1, "too_close_to_tell": 19}, "mean_difference": 1.71, "mean_absolute_difference_as_percent_of_the_mean_size": 189.5, "mean_absolute_difference_in_changes_between_members_as_percent_of_their_mean_size": 23.0}, "HISS against r²SCAN": {"on_each_member's_sign": {"agree": 16, "disagree": 0}, "on_each_pair's_order": {"agree": 97, "disagree": 0, "too_close_to_tell": 23}, "mean_difference": 1.48, "mean_absolute_difference_as_percent_of_the_mean_size": 164.6, "mean_absolute_difference_in_changes_between_members_as_percent_of_their_mean_size": 37.5}, "HSE06, relaxed against r²SCAN": {"on_each_member's_sign": {"agree": 16, "disagree": 0}, "on_each_pair's_order": {"agree": 101, "disagree": 2, "too_close_to_tell": 17}, "mean_difference": 0.979, "mean_absolute_difference_as_percent_of_the_mean_size": 108.6, "mean_absolute_difference_in_changes_between_members_as_percent_of_their_mean_size": 19.4}}}, {"quantity": "the level (+1/0) over the valence edge, in eV", "methods_and_checks": ["Plane-wave PAW DFT in our DFT code, in periodic amorphous cells of about 72 metal atoms that a learned potential quenched and r²SCAN relaxed. r²SCAN found the structures, and the hybrids are single points there. DD-PBE0 has 1/ε∞ of exact exchange, and HISS is a double range-separated hybrid. Each site is an O that was chosen at random, apart from its cell's others. \"HSE06, relaxed\" is no single point, but has each structure converged again in HSE06. At each charge DFT relaxed starting structures about the site. Where a first round of those gave a form of the wanted sort, with an even number of electrons, a learned potential proposed more. The lowest form of that sort was taken, which needn't be the lowest in the cell. Where hops were searched, it then settled, step by step, into any lower minimum that it reaches with its charge kept, either over less than 0.2 eV or, if that minimum is no hop away, by a way no higher than its lowest hop. The film wasn't annealed about it. At −1 it's the ion N³⁻ at the chosen O's site, or within 2.5 Å of it. At 0 that N has one hole, and at +1 it's bonded to a neighbouring O, wherever the two then lie. A lone N with two holes, or one that is bonded to several O, wasn't searched. A single hole counts as trapped if two atoms have at least 0.45 of its spin in r²SCAN, by Hirshfeld's moments. r²SCAN tends to spread a hole, and to distort the film too little about it. It may find none where a hybrid would, and the hybrids' single points may bind one too weakly. That, or a missed form, would make the correlation energy U too low. A formation energy has the Fermi level at the same method's conduction edge, counts N from ½N₂ and O from ½O₂ at rest, and has Kumagai and Oba's correction for a charge's images. A level (q/q′) is the Fermi level at which those charges' lowest forms tie. Unless they say otherwise, levels are counted from the same method's conduction edge in the perfect cell, with its atoms at rest, so a positive one is in the band. The valence edge is that cell's highest filled level, and a level under it means that the holes would rather be in the band. Two charges' forms may lie at different places, and what is calculated from both then includes the energy of that move. A site that has no such form, as one that traps nothing, has no value. At 30 sites of ten such defects in three compositions, r²SCAN's search was repeated with up to twice the starts and other random shakes. Of their 55 forms, 51 kept their energy within 0.05 eV. The other four differed by 0.3 to 0.5 eV (20 to 35% of r²SCAN's mean gap), two each way, so a search can miss a lower form. In cells four times as large, relaxed again in r²SCAN at the lower cutoff and with no new search, 55 formation energies moved by 0.13 eV, and 39 levels by 0.12 (root mean squares; both about 9% of that gap). Those of charged added O, of two holes and of two trapped electrons moved by up to 0.5. At the same structures, 16 r²SCAN levels differed in VASP by 0.04 eV, and 47 formation energies by 0.08 (root mean squares; 3 and 6% of that gap). From each method's conduction edge, 27 two-electron levels of added O, and of N, F or Cl in an O's place, lay on average 0.60 eV higher in r²SCAN than in the RPA with G₀W₀'s edge, and 0.42 higher in HSE06 (20 and 14% of G₀W₀'s gap). DD-PBE0's and HISS's differed from the RPA's by 2 and 4% of it (root mean squares). No energy or level of this defect in an amorphous film was compared with a measurement, so those and their trends with composition are unchecked. In crystals, the enthalpies of making Zn₃N₂, GaN and InN from their metals' oxides and N₂, with O₂ given off, were compared with measured ones, at 298 K and with r²SCAN's harmonic modes. HSE06's were 8% too low (0.39 eV for each N; a root mean square), which misses our bar of 0.2 eV, DD-PBE0's 8%, r²SCAN's 6% and HISS's 3%. HSE06's changes between metals were off by 22% of the measured changes, within our bar of 50%. In crystalline ZnO, the (0/−1) level's depth under the conduction edge was compared with a measured optical threshold. HSE06's was 45% too shallow (0.95 eV), which misses our bar of 0.3 eV, r²SCAN's 72%, DD-PBE0's 30% and HISS's 27%, though a threshold can overstate a level's depth. There HSE06 puts most of the neutral form's hole on N, as is observed. The level's change between oxides is unchecked. HSE06's gap of amorphous InGaZnO₄ is 21% under measured ones, and DD-PBE0's and HISS's are 8 to 9% over."], "members": [{"member": "cell 1, site 136 (Ga3)", "r²SCAN": 0.69, "HSE06": 1.76, "DD-PBE0": 2.4, "HISS": 2.03, "HSE06, relaxed": 1.8}, {"member": "cell 1, site 151 (Ga2Zn2)", "note": "Its charges' forms lie 2.2 Å apart.", "r²SCAN": 0.8, "HSE06": 2.04, "DD-PBE0": 2.79, "HISS": 2.57, "HSE06, relaxed": 2.05}, {"member": "cell 2, site 108 (Ga3)", "r²SCAN": 0.39, "HSE06": 1.45, "DD-PBE0": 2.08, "HISS": 1.6, "HSE06, relaxed": 1.47}, {"member": "cell 2, site 161 (Ga3)", "note": "Its defect led to a lower form of the cell. ", "r²SCAN": 0.57, "HSE06": 1.61, "DD-PBE0": 2.29, "HISS": 1.99, "HSE06, relaxed": 1.62}, {"member": "cell 3, site 145 (Ga3)", "r²SCAN": 1.9, "HSE06": 2.98, "DD-PBE0": 3.62, "HISS": 3.19, "HSE06, relaxed": 3.02}, {"member": "cell 3, site 162 (Ga3)", "r²SCAN": 0.85, "HSE06": 1.95, "DD-PBE0": 2.64, "HISS": 2.28, "HSE06, relaxed": 1.99}, {"member": "cell 4, site 130 (Ga3)", "r²SCAN": 0.67, "HSE06": 1.69, "DD-PBE0": 2.36, "HISS": 2.06, "HSE06, relaxed": 1.7}, {"member": "cell 4, site 169 (Ga3)", "r²SCAN": 0.35, "HSE06": 1.41, "DD-PBE0": 2.1, "HISS": 1.84, "HSE06, relaxed": 1.42}, {"member": "cell 5, site 133 (Ga2Zn)", "r²SCAN": 0.81, "HSE06": 1.87, "DD-PBE0": 2.56, "HISS": 2.3, "HSE06, relaxed": 1.85}, {"member": "cell 5, site 72 (Ga3)", "r²SCAN": 0.42, "HSE06": 1.43, "DD-PBE0": 2.09, "HISS": 1.69, "HSE06, relaxed": 1.43}, {"member": "cell 6, site 113 (Ga3)", "r²SCAN": 0.31, "HSE06": 1.38, "DD-PBE0": 2.06, "HISS": 1.73, "HSE06, relaxed": 1.41}, {"member": "cell 6, site 141 (Ga2Zn)", "r²SCAN": 0.41, "HSE06": 1.56, "DD-PBE0": 2.28, "HISS": 1.94, "HSE06, relaxed": 1.58}, {"member": "cell 7, site 167 (Ga2Zn)", "r²SCAN": 0.96, "HSE06": 2.1, "DD-PBE0": 2.8, "HISS": 2.46, "HSE06, relaxed": 2.11}, {"member": "cell 7, site 93 (Ga3)", "note": "Its charges' forms lie 2.5 Å apart.", "r²SCAN": 1.64, "HSE06": 2.84, "DD-PBE0": 3.62, "HISS": 3.4, "HSE06, relaxed": 2.85}, {"member": "cell 8, site 132 (Ga3)", "r²SCAN": 0.61, "HSE06": 1.75, "DD-PBE0": 2.43, "HISS": 2.15, "HSE06, relaxed": 1.77}, {"member": "cell 8, site 161 (Ga2Zn)", "r²SCAN": 0.69, "HSE06": 1.85, "DD-PBE0": 2.54, "HISS": 2.21, "HSE06, relaxed": 1.87}], "agreement": {"margin": 0.05, "all methods": {"on_each_member's_sign": {"agree": 16, "disagree": 0}, "on_each_pair's_order": {"agree": 97, "disagree": 6, "too_close_to_tell": 17}}, "HSE06 against r²SCAN": {"on_each_member's_sign": {"agree": 16, "disagree": 0}, "on_each_pair's_order": {"agree": 102, "disagree": 1, "too_close_to_tell": 17}, "mean_difference": 1.1, "mean_absolute_difference_as_percent_of_the_mean_size": 145.8, "mean_absolute_difference_in_changes_between_members_as_percent_of_their_mean_size": 16.3}, "DD-PBE0 against r²SCAN": {"on_each_member's_sign": {"agree": 16, "disagree": 0}, "on_each_pair's_order": {"agree": 99, "disagree": 1, "too_close_to_tell": 20}, "mean_difference": 1.79, "mean_absolute_difference_as_percent_of_the_mean_size": 236.9, "mean_absolute_difference_in_changes_between_members_as_percent_of_their_mean_size": 24.1}, "HISS against r²SCAN": {"on_each_member's_sign": {"agree": 16, "disagree": 0}, "on_each_pair's_order": {"agree": 99, "disagree": 6, "too_close_to_tell": 15}, "mean_difference": 1.46, "mean_absolute_difference_as_percent_of_the_mean_size": 193.6, "mean_absolute_difference_in_changes_between_members_as_percent_of_their_mean_size": 37.8}, "HSE06, relaxed against r²SCAN": {"on_each_member's_sign": {"agree": 16, "disagree": 0}, "on_each_pair's_order": {"agree": 101, "disagree": 1, "too_close_to_tell": 18}, "mean_difference": 1.12, "mean_absolute_difference_as_percent_of_the_mean_size": 148.1, "mean_absolute_difference_in_changes_between_members_as_percent_of_their_mean_size": 17.6}}}, {"quantity": "the level (0/−1) over the valence edge, in eV", "methods_and_checks": ["Plane-wave PAW DFT in our DFT code, in periodic amorphous cells of about 72 metal atoms that a learned potential quenched and r²SCAN relaxed. r²SCAN found the structures, and the hybrids are single points there. DD-PBE0 has 1/ε∞ of exact exchange, and HISS is a double range-separated hybrid. Each site is an O that was chosen at random, apart from its cell's others. \"HSE06, relaxed\" is no single point, but has each structure converged again in HSE06. At each charge DFT relaxed starting structures about the site. Where a first round of those gave a form of the wanted sort, with an even number of electrons, a learned potential proposed more. The lowest form of that sort was taken, which needn't be the lowest in the cell. Where hops were searched, it then settled, step by step, into any lower minimum that it reaches with its charge kept, either over less than 0.2 eV or, if that minimum is no hop away, by a way no higher than its lowest hop. The film wasn't annealed about it. At −1 it's the ion N³⁻ at the chosen O's site, or within 2.5 Å of it. At 0 that N has one hole, and at +1 it's bonded to a neighbouring O, wherever the two then lie. A lone N with two holes, or one that is bonded to several O, wasn't searched. A single hole counts as trapped if two atoms have at least 0.45 of its spin in r²SCAN, by Hirshfeld's moments. r²SCAN tends to spread a hole, and to distort the film too little about it. It may find none where a hybrid would, and the hybrids' single points may bind one too weakly. That, or a missed form, would make the correlation energy U too low. A formation energy has the Fermi level at the same method's conduction edge, counts N from ½N₂ and O from ½O₂ at rest, and has Kumagai and Oba's correction for a charge's images. A level (q/q′) is the Fermi level at which those charges' lowest forms tie. Unless they say otherwise, levels are counted from the same method's conduction edge in the perfect cell, with its atoms at rest, so a positive one is in the band. The valence edge is that cell's highest filled level, and a level under it means that the holes would rather be in the band. Two charges' forms may lie at different places, and what is calculated from both then includes the energy of that move. A site that has no such form, as one that traps nothing, has no value. At 30 sites of ten such defects in three compositions, r²SCAN's search was repeated with up to twice the starts and other random shakes. Of their 55 forms, 51 kept their energy within 0.05 eV. The other four differed by 0.3 to 0.5 eV (20 to 35% of r²SCAN's mean gap), two each way, so a search can miss a lower form. In cells four times as large, relaxed again in r²SCAN at the lower cutoff and with no new search, 55 formation energies moved by 0.13 eV, and 39 levels by 0.12 (root mean squares; both about 9% of that gap). Those of charged added O, of two holes and of two trapped electrons moved by up to 0.5. At the same structures, 16 r²SCAN levels differed in VASP by 0.04 eV, and 47 formation energies by 0.08 (root mean squares; 3 and 6% of that gap). From each method's conduction edge, 27 two-electron levels of added O, and of N, F or Cl in an O's place, lay on average 0.60 eV higher in r²SCAN than in the RPA with G₀W₀'s edge, and 0.42 higher in HSE06 (20 and 14% of G₀W₀'s gap). DD-PBE0's and HISS's differed from the RPA's by 2 and 4% of it (root mean squares). No energy or level of this defect in an amorphous film was compared with a measurement, so those and their trends with composition are unchecked. In crystals, the enthalpies of making Zn₃N₂, GaN and InN from their metals' oxides and N₂, with O₂ given off, were compared with measured ones, at 298 K and with r²SCAN's harmonic modes. HSE06's were 8% too low (0.39 eV for each N; a root mean square), which misses our bar of 0.2 eV, DD-PBE0's 8%, r²SCAN's 6% and HISS's 3%. HSE06's changes between metals were off by 22% of the measured changes, within our bar of 50%. In crystalline ZnO, the (0/−1) level's depth under the conduction edge was compared with a measured optical threshold. HSE06's was 45% too shallow (0.95 eV), which misses our bar of 0.3 eV, r²SCAN's 72%, DD-PBE0's 30% and HISS's 27%, though a threshold can overstate a level's depth. There HSE06 puts most of the neutral form's hole on N, as is observed. The level's change between oxides is unchecked. HSE06's gap of amorphous InGaZnO₄ is 21% under measured ones, and DD-PBE0's and HISS's are 8 to 9% over."], "members": [{"member": "cell 1, site 136 (Ga3)", "r²SCAN": 1.16, "HSE06": 2.01, "DD-PBE0": 2.85, "HISS": 2.74, "HSE06, relaxed": 2.04}, {"member": "cell 1, site 151 (Ga2Zn2)", "r²SCAN": 0.87, "HSE06": 1.62, "DD-PBE0": 2.38, "HISS": 2.21, "HSE06, relaxed": 1.67}, {"member": "cell 2, site 108 (Ga3)", "r²SCAN": 0.73, "HSE06": 1.51, "DD-PBE0": 2.27, "HISS": 2.08, "HSE06, relaxed": 1.53}, {"member": "cell 2, site 161 (Ga3)", "note": "Its defect led to a lower form of the cell. ", "r²SCAN": 1.56, "HSE06": 2.37, "DD-PBE0": 3.18, "HISS": 3.09, "HSE06, relaxed": 2.38}, {"member": "cell 3, site 145 (Ga3)", "r²SCAN": 1.29, "HSE06": 2.15, "DD-PBE0": 2.93, "HISS": 2.76, "HSE06, relaxed": 2.18}, {"member": "cell 3, site 162 (Ga3)", "r²SCAN": 1.06, "HSE06": 1.94, "DD-PBE0": 2.75, "HISS": 2.64, "HSE06, relaxed": 1.96}, {"member": "cell 4, site 130 (Ga3)", "r²SCAN": 0.81, "HSE06": 1.68, "DD-PBE0": 2.51, "HISS": 2.46, "HSE06, relaxed": 1.67}, {"member": "cell 4, site 169 (Ga3)", "r²SCAN": 0.89, "HSE06": 1.71, "DD-PBE0": 2.55, "HISS": 2.55, "HSE06, relaxed": 1.7}, {"member": "cell 5, site 133 (Ga2Zn)", "r²SCAN": 1.18, "HSE06": 1.88, "DD-PBE0": 2.63, "HISS": 2.45, "HSE06, relaxed": 1.86}, {"member": "cell 5, site 72 (Ga3)", "r²SCAN": 1.16, "HSE06": 1.97, "DD-PBE0": 2.78, "HISS": 2.66, "HSE06, relaxed": 1.97}, {"member": "cell 6, site 113 (Ga3)", "r²SCAN": 0.54, "HSE06": 1.35, "DD-PBE0": 2.12, "HISS": 1.92, "HSE06, relaxed": 1.37}, {"member": "cell 6, site 141 (Ga2Zn)", "r²SCAN": 1.08, "HSE06": 1.89, "DD-PBE0": 2.68, "HISS": 2.54, "HSE06, relaxed": 1.91}, {"member": "cell 7, site 167 (Ga2Zn)", "r²SCAN": 1.07, "HSE06": 1.98, "DD-PBE0": 2.81, "HISS": 2.72, "HSE06, relaxed": 1.99}, {"member": "cell 7, site 93 (Ga3)", "r²SCAN": 0.82, "HSE06": 1.69, "DD-PBE0": 2.5, "HISS": 2.4, "HSE06, relaxed": 1.69}, {"member": "cell 8, site 132 (Ga3)", "r²SCAN": 1.4, "HSE06": 2.31, "DD-PBE0": 3.14, "HISS": 3.03, "HSE06, relaxed": 2.32}, {"member": "cell 8, site 161 (Ga2Zn)", "r²SCAN": 1.11, "HSE06": 1.97, "DD-PBE0": 2.76, "HISS": 2.6, "HSE06, relaxed": 1.98}], "agreement": {"margin": 0.05, "all methods": {"on_each_member's_sign": {"agree": 16, "disagree": 0}, "on_each_pair's_order": {"agree": 88, "disagree": 7, "too_close_to_tell": 25}}, "HSE06 against r²SCAN": {"on_each_member's_sign": {"agree": 16, "disagree": 0}, "on_each_pair's_order": {"agree": 96, "disagree": 4, "too_close_to_tell": 20}, "mean_difference": 0.831, "mean_absolute_difference_as_percent_of_the_mean_size": 79.5, "mean_absolute_difference_in_changes_between_members_as_percent_of_their_mean_size": 21.4}, "DD-PBE0 against r²SCAN": {"on_each_member's_sign": {"agree": 16, "disagree": 0}, "on_each_pair's_order": {"agree": 95, "disagree": 4, "too_close_to_tell": 21}, "mean_difference": 1.63, "mean_absolute_difference_as_percent_of_the_mean_size": 156.1, "mean_absolute_difference_in_changes_between_members_as_percent_of_their_mean_size": 30.9}, "HISS against r²SCAN": {"on_each_member's_sign": {"agree": 16, "disagree": 0}, "on_each_pair's_order": {"agree": 91, "disagree": 7, "too_close_to_tell": 22}, "mean_difference": 1.51, "mean_absolute_difference_as_percent_of_the_mean_size": 144.2, "mean_absolute_difference_in_changes_between_members_as_percent_of_their_mean_size": 47.5}, "HSE06, relaxed against r²SCAN": {"on_each_member's_sign": {"agree": 16, "disagree": 0}, "on_each_pair's_order": {"agree": 96, "disagree": 3, "too_close_to_tell": 21}, "mean_difference": 0.843, "mean_absolute_difference_as_percent_of_the_mean_size": 80.6, "mean_absolute_difference_in_changes_between_members_as_percent_of_their_mean_size": 21.8}}}, {"quantity": "the correlation energy U, which is the second electron's level less the first's, in eV", "methods_and_checks": ["Plane-wave PAW DFT in our DFT code, in periodic amorphous cells of about 72 metal atoms that a learned potential quenched and r²SCAN relaxed. r²SCAN found the structures, and the hybrids are single points there. DD-PBE0 has 1/ε∞ of exact exchange, and HISS is a double range-separated hybrid. Each site is an O that was chosen at random, apart from its cell's others. \"HSE06, relaxed\" is no single point, but has each structure converged again in HSE06. At each charge DFT relaxed starting structures about the site. Where a first round of those gave a form of the wanted sort, with an even number of electrons, a learned potential proposed more. The lowest form of that sort was taken, which needn't be the lowest in the cell. Where hops were searched, it then settled, step by step, into any lower minimum that it reaches with its charge kept, either over less than 0.2 eV or, if that minimum is no hop away, by a way no higher than its lowest hop. The film wasn't annealed about it. At −1 it's the ion N³⁻ at the chosen O's site, or within 2.5 Å of it. At 0 that N has one hole, and at +1 it's bonded to a neighbouring O, wherever the two then lie. A lone N with two holes, or one that is bonded to several O, wasn't searched. A single hole counts as trapped if two atoms have at least 0.45 of its spin in r²SCAN, by Hirshfeld's moments. r²SCAN tends to spread a hole, and to distort the film too little about it. It may find none where a hybrid would, and the hybrids' single points may bind one too weakly. That, or a missed form, would make the correlation energy U too low. A formation energy has the Fermi level at the same method's conduction edge, counts N from ½N₂ and O from ½O₂ at rest, and has Kumagai and Oba's correction for a charge's images. A level (q/q′) is the Fermi level at which those charges' lowest forms tie. Unless they say otherwise, levels are counted from the same method's conduction edge in the perfect cell, with its atoms at rest, so a positive one is in the band. The valence edge is that cell's highest filled level, and a level under it means that the holes would rather be in the band. Two charges' forms may lie at different places, and what is calculated from both then includes the energy of that move. A site that has no such form, as one that traps nothing, has no value. At 30 sites of ten such defects in three compositions, r²SCAN's search was repeated with up to twice the starts and other random shakes. Of their 55 forms, 51 kept their energy within 0.05 eV. The other four differed by 0.3 to 0.5 eV (20 to 35% of r²SCAN's mean gap), two each way, so a search can miss a lower form. In cells four times as large, relaxed again in r²SCAN at the lower cutoff and with no new search, 55 formation energies moved by 0.13 eV, and 39 levels by 0.12 (root mean squares; both about 9% of that gap). Those of charged added O, of two holes and of two trapped electrons moved by up to 0.5. At the same structures, 16 r²SCAN levels differed in VASP by 0.04 eV, and 47 formation energies by 0.08 (root mean squares; 3 and 6% of that gap). From each method's conduction edge, 27 two-electron levels of added O, and of N, F or Cl in an O's place, lay on average 0.60 eV higher in r²SCAN than in the RPA with G₀W₀'s edge, and 0.42 higher in HSE06 (20 and 14% of G₀W₀'s gap). DD-PBE0's and HISS's differed from the RPA's by 2 and 4% of it (root mean squares). No energy or level of this defect in an amorphous film was compared with a measurement, so those and their trends with composition are unchecked. In crystals, the enthalpies of making Zn₃N₂, GaN and InN from their metals' oxides and N₂, with O₂ given off, were compared with measured ones, at 298 K and with r²SCAN's harmonic modes. HSE06's were 8% too low (0.39 eV for each N; a root mean square), which misses our bar of 0.2 eV, DD-PBE0's 8%, r²SCAN's 6% and HISS's 3%. HSE06's changes between metals were off by 22% of the measured changes, within our bar of 50%. In crystalline ZnO, the (0/−1) level's depth under the conduction edge was compared with a measured optical threshold. HSE06's was 45% too shallow (0.95 eV), which misses our bar of 0.3 eV, r²SCAN's 72%, DD-PBE0's 30% and HISS's 27%, though a threshold can overstate a level's depth. There HSE06 puts most of the neutral form's hole on N, as is observed. The level's change between oxides is unchecked. HSE06's gap of amorphous InGaZnO₄ is 21% under measured ones, and DD-PBE0's and HISS's are 8 to 9% over."], "members": [{"member": "cell 1, site 136 (Ga3)", "r²SCAN": 0.47, "HSE06": 0.25, "DD-PBE0": 0.45, "HISS": 0.71, "HSE06, relaxed": 0.24}, {"member": "cell 1, site 151 (Ga2Zn2)", "note": "Its charges' forms lie up to 2.2 Å apart.", "r²SCAN": 0.07, "HSE06": -0.41, "DD-PBE0": -0.41, "HISS": -0.36, "HSE06, relaxed": -0.39}, {"member": "cell 2, site 108 (Ga3)", "r²SCAN": 0.33, "HSE06": 0.06, "DD-PBE0": 0.2, "HISS": 0.47, "HSE06, relaxed": 0.06}, {"member": "cell 2, site 161 (Ga3)", "note": "Its defect led to a lower form of the cell. ", "r²SCAN": 0.99, "HSE06": 0.77, "DD-PBE0": 0.9, "HISS": 1.1, "HSE06, relaxed": 0.76}, {"member": "cell 3, site 145 (Ga3)", "r²SCAN": -0.61, "HSE06": -0.83, "DD-PBE0": -0.69, "HISS": -0.43, "HSE06, relaxed": -0.85}, {"member": "cell 3, site 162 (Ga3)", "r²SCAN": 0.21, "HSE06": -0.02, "DD-PBE0": 0.11, "HISS": 0.36, "HSE06, relaxed": -0.03}, {"member": "cell 4, site 130 (Ga3)", "r²SCAN": 0.13, "HSE06": -0.02, "DD-PBE0": 0.15, "HISS": 0.4, "HSE06, relaxed": -0.02}, {"member": "cell 4, site 169 (Ga3)", "r²SCAN": 0.53, "HSE06": 0.3, "DD-PBE0": 0.45, "HISS": 0.71, "HSE06, relaxed": 0.28}, {"member": "cell 5, site 133 (Ga2Zn)", "r²SCAN": 0.36, "HSE06": 0.02, "DD-PBE0": 0.07, "HISS": 0.15, "HSE06, relaxed": 0.01}, {"member": "cell 5, site 72 (Ga3)", "r²SCAN": 0.74, "HSE06": 0.54, "DD-PBE0": 0.69, "HISS": 0.96, "HSE06, relaxed": 0.54}, {"member": "cell 6, site 113 (Ga3)", "r²SCAN": 0.23, "HSE06": -0.03, "DD-PBE0": 0.06, "HISS": 0.19, "HSE06, relaxed": -0.04}, {"member": "cell 6, site 141 (Ga2Zn)", "r²SCAN": 0.67, "HSE06": 0.34, "DD-PBE0": 0.41, "HISS": 0.6, "HSE06, relaxed": 0.33}, {"member": "cell 7, site 167 (Ga2Zn)", "r²SCAN": 0.11, "HSE06": -0.12, "DD-PBE0": 0.01, "HISS": 0.26, "HSE06, relaxed": -0.13}, {"member": "cell 7, site 93 (Ga3)", "note": "Its charges' forms lie up to 2.5 Å apart.", "r²SCAN": -0.82, "HSE06": -1.15, "DD-PBE0": -1.11, "HISS": -0.99, "HSE06, relaxed": -1.16}, {"member": "cell 8, site 132 (Ga3)", "r²SCAN": 0.79, "HSE06": 0.56, "DD-PBE0": 0.7, "HISS": 0.88, "HSE06, relaxed": 0.55}, {"member": "cell 8, site 161 (Ga2Zn)", "r²SCAN": 0.41, "HSE06": 0.12, "DD-PBE0": 0.22, "HISS": 0.39, "HSE06, relaxed": 0.11}], "agreement": {"margin": 0.05, "all methods": {"on_each_member's_sign": {"agree": 10, "disagree": 2, "too_close_to_tell": 4}, "on_each_pair's_order": {"agree": 100, "disagree": 8, "too_close_to_tell": 12}}, "HSE06 against r²SCAN": {"on_each_member's_sign": {"agree": 10, "disagree": 2, "too_close_to_tell": 4}, "on_each_pair's_order": {"agree": 107, "disagree": 0, "too_close_to_tell": 13}, "mean_difference": -0.264, "mean_absolute_difference_as_percent_of_the_mean_size": 56.6, "mean_absolute_difference_in_changes_between_members_as_percent_of_their_mean_size": 15.6}, "DD-PBE0 against r²SCAN": {"on_each_member's_sign": {"agree": 14, "disagree": 1, "too_close_to_tell": 1}, "on_each_pair's_order": {"agree": 103, "disagree": 2, "too_close_to_tell": 15}, "mean_difference": -0.15, "mean_absolute_difference_as_percent_of_the_mean_size": 32.7, "mean_absolute_difference_in_changes_between_members_as_percent_of_their_mean_size": 26.5}, "HISS against r²SCAN": {"on_each_member's_sign": {"agree": 15, "disagree": 1}, "on_each_pair's_order": {"agree": 101, "disagree": 8, "too_close_to_tell": 11}, "mean_difference": 0.0494, "mean_absolute_difference_as_percent_of_the_mean_size": 35.7, "mean_absolute_difference_in_changes_between_members_as_percent_of_their_mean_size": 40.8}, "HSE06, relaxed against r²SCAN": {"on_each_member's_sign": {"agree": 10, "disagree": 2, "too_close_to_tell": 4}, "on_each_pair's_order": {"agree": 106, "disagree": 0, "too_close_to_tell": 14}, "mean_difference": -0.272, "mean_absolute_difference_as_percent_of_the_mean_size": 58.2, "mean_absolute_difference_in_changes_between_members_as_percent_of_their_mean_size": 15.2}}}, {"quantity": "the formation energy at charge +1, in eV", "methods_and_checks": ["Plane-wave PAW DFT in our DFT code, in periodic amorphous cells of about 72 metal atoms that a learned potential quenched and r²SCAN relaxed. r²SCAN found the structures, and the hybrids are single points there. DD-PBE0 has 1/ε∞ of exact exchange, and HISS is a double range-separated hybrid. Each site is an O that was chosen at random, apart from its cell's others. \"HSE06, relaxed\" is no single point, but has each structure converged again in HSE06. At each charge DFT relaxed starting structures about the site. Where a first round of those gave a form of the wanted sort, with an even number of electrons, a learned potential proposed more. The lowest form of that sort was taken, which needn't be the lowest in the cell. Where hops were searched, it then settled, step by step, into any lower minimum that it reaches with its charge kept, either over less than 0.2 eV or, if that minimum is no hop away, by a way no higher than its lowest hop. The film wasn't annealed about it. At −1 it's the ion N³⁻ at the chosen O's site, or within 2.5 Å of it. At 0 that N has one hole, and at +1 it's bonded to a neighbouring O, wherever the two then lie. A lone N with two holes, or one that is bonded to several O, wasn't searched. A single hole counts as trapped if two atoms have at least 0.45 of its spin in r²SCAN, by Hirshfeld's moments. r²SCAN tends to spread a hole, and to distort the film too little about it. It may find none where a hybrid would, and the hybrids' single points may bind one too weakly. That, or a missed form, would make the correlation energy U too low. A formation energy has the Fermi level at the same method's conduction edge, counts N from ½N₂ and O from ½O₂ at rest, and has Kumagai and Oba's correction for a charge's images. A level (q/q′) is the Fermi level at which those charges' lowest forms tie. Unless they say otherwise, levels are counted from the same method's conduction edge in the perfect cell, with its atoms at rest, so a positive one is in the band. The valence edge is that cell's highest filled level, and a level under it means that the holes would rather be in the band. Two charges' forms may lie at different places, and what is calculated from both then includes the energy of that move. A site that has no such form, as one that traps nothing, has no value. At 30 sites of ten such defects in three compositions, r²SCAN's search was repeated with up to twice the starts and other random shakes. Of their 55 forms, 51 kept their energy within 0.05 eV. The other four differed by 0.3 to 0.5 eV (20 to 35% of r²SCAN's mean gap), two each way, so a search can miss a lower form. In cells four times as large, relaxed again in r²SCAN at the lower cutoff and with no new search, 55 formation energies moved by 0.13 eV, and 39 levels by 0.12 (root mean squares; both about 9% of that gap). Those of charged added O, of two holes and of two trapped electrons moved by up to 0.5. At the same structures, 16 r²SCAN levels differed in VASP by 0.04 eV, and 47 formation energies by 0.08 (root mean squares; 3 and 6% of that gap). From each method's conduction edge, 27 two-electron levels of added O, and of N, F or Cl in an O's place, lay on average 0.60 eV higher in r²SCAN than in the RPA with G₀W₀'s edge, and 0.42 higher in HSE06 (20 and 14% of G₀W₀'s gap). DD-PBE0's and HISS's differed from the RPA's by 2 and 4% of it (root mean squares). No energy or level of this defect in an amorphous film was compared with a measurement, so those and their trends with composition are unchecked. In crystals, the enthalpies of making Zn₃N₂, GaN and InN from their metals' oxides and N₂, with O₂ given off, were compared with measured ones, at 298 K and with r²SCAN's harmonic modes. HSE06's were 8% too low (0.39 eV for each N; a root mean square), which misses our bar of 0.2 eV, DD-PBE0's 8%, r²SCAN's 6% and HISS's 3%. HSE06's changes between metals were off by 22% of the measured changes, within our bar of 50%. In crystalline ZnO, the (0/−1) level's depth under the conduction edge was compared with a measured optical threshold. HSE06's was 45% too shallow (0.95 eV), which misses our bar of 0.3 eV, r²SCAN's 72%, DD-PBE0's 30% and HISS's 27%, though a threshold can overstate a level's depth. There HSE06 puts most of the neutral form's hole on N, as is observed. The level's change between oxides is unchecked. HSE06's gap of amorphous InGaZnO₄ is 21% under measured ones, and DD-PBE0's and HISS's are 8 to 9% over."], "members": [{"member": "cell 1, site 136 (Ga3)", "r²SCAN": 5.72, "HSE06": 5.96, "DD-PBE0": 6.63, "HISS": 6.7, "HSE06, relaxed": 5.97}, {"member": "cell 1, site 151 (Ga2Zn2)", "r²SCAN": 6.12, "HSE06": 6.26, "DD-PBE0": 6.85, "HISS": 6.77, "HSE06, relaxed": 6.28}, {"member": "cell 2, site 108 (Ga3)", "r²SCAN": 6.28, "HSE06": 6.53, "DD-PBE0": 7.21, "HISS": 7.37, "HSE06, relaxed": 6.55}, {"member": "cell 2, site 161 (Ga3)", "note": "Its defect led to a lower form of the cell. ", "r²SCAN": 6.33, "HSE06": 6.53, "DD-PBE0": 7.14, "HISS": 7.07, "HSE06, relaxed": 6.53}, {"member": "cell 3, site 145 (Ga3)", "r²SCAN": 4.7, "HSE06": 4.93, "DD-PBE0": 5.61, "HISS": 5.76, "HSE06, relaxed": 4.94}, {"member": "cell 3, site 162 (Ga3)", "r²SCAN": 5.89, "HSE06": 6.1, "DD-PBE0": 6.74, "HISS": 6.81, "HSE06, relaxed": 6.12}, {"member": "cell 4, site 130 (Ga3)", "r²SCAN": 6.15, "HSE06": 6.39, "DD-PBE0": 7.04, "HISS": 7.16, "HSE06, relaxed": 6.39}, {"member": "cell 4, site 169 (Ga3)", "r²SCAN": 6.18, "HSE06": 6.37, "DD-PBE0": 6.99, "HISS": 7.03, "HSE06, relaxed": 6.37}, {"member": "cell 5, site 133 (Ga2Zn)", "r²SCAN": 5.8, "HSE06": 6.0, "DD-PBE0": 6.63, "HISS": 6.68, "HSE06, relaxed": 6.04}, {"member": "cell 5, site 72 (Ga3)", "r²SCAN": 6.21, "HSE06": 6.45, "DD-PBE0": 7.1, "HISS": 7.28, "HSE06, relaxed": 6.46}, {"member": "cell 6, site 113 (Ga3)", "r²SCAN": 6.53, "HSE06": 6.78, "DD-PBE0": 7.42, "HISS": 7.46, "HSE06, relaxed": 6.79}, {"member": "cell 6, site 141 (Ga2Zn)", "r²SCAN": 6.37, "HSE06": 6.53, "DD-PBE0": 7.13, "HISS": 7.17, "HSE06, relaxed": 6.55}, {"member": "cell 7, site 167 (Ga2Zn)", "r²SCAN": 6.14, "HSE06": 6.32, "DD-PBE0": 6.94, "HISS": 6.98, "HSE06, relaxed": 6.33}, {"member": "cell 7, site 93 (Ga3)", "r²SCAN": 5.28, "HSE06": 5.41, "DD-PBE0": 5.96, "HISS": 5.87, "HSE06, relaxed": 5.42}, {"member": "cell 8, site 132 (Ga3)", "r²SCAN": 6.41, "HSE06": 6.59, "DD-PBE0": 7.23, "HISS": 7.26, "HSE06, relaxed": 6.6}, {"member": "cell 8, site 161 (Ga2Zn)", "r²SCAN": 6.18, "HSE06": 6.36, "DD-PBE0": 7.01, "HISS": 7.13, "HSE06, relaxed": 6.36}], "agreement": {"margin": 0.05, "all methods": {"on_each_member's_sign": {"agree": 16, "disagree": 0}, "on_each_pair's_order": {"agree": 95, "disagree": 6, "too_close_to_tell": 19}}, "HSE06 against r²SCAN": {"on_each_member's_sign": {"agree": 16, "disagree": 0}, "on_each_pair's_order": {"agree": 105, "disagree": 0, "too_close_to_tell": 15}, "mean_difference": 0.201, "mean_absolute_difference_as_percent_of_the_mean_size": 3.3, "mean_absolute_difference_in_changes_between_members_as_percent_of_their_mean_size": 9.4}, "DD-PBE0 against r²SCAN": {"on_each_member's_sign": {"agree": 16, "disagree": 0}, "on_each_pair's_order": {"agree": 102, "disagree": 1, "too_close_to_tell": 17}, "mean_difference": 0.834, "mean_absolute_difference_as_percent_of_the_mean_size": 13.9, "mean_absolute_difference_in_changes_between_members_as_percent_of_their_mean_size": 16.7}, "HISS against r²SCAN": {"on_each_member's_sign": {"agree": 16, "disagree": 0}, "on_each_pair's_order": {"agree": 95, "disagree": 6, "too_close_to_tell": 19}, "mean_difference": 0.888, "mean_absolute_difference_as_percent_of_the_mean_size": 14.8, "mean_absolute_difference_in_changes_between_members_as_percent_of_their_mean_size": 35.1}, "HSE06, relaxed against r²SCAN": {"on_each_member's_sign": {"agree": 16, "disagree": 0}, "on_each_pair's_order": {"agree": 105, "disagree": 0, "too_close_to_tell": 15}, "mean_difference": 0.213, "mean_absolute_difference_as_percent_of_the_mean_size": 3.5, "mean_absolute_difference_in_changes_between_members_as_percent_of_their_mean_size": 9.5}}}, {"quantity": "the formation energy at charge 0, in eV", "methods_and_checks": ["Plane-wave PAW DFT in our DFT code, in periodic amorphous cells of about 72 metal atoms that a learned potential quenched and r²SCAN relaxed. r²SCAN found the structures, and the hybrids are single points there. DD-PBE0 has 1/ε∞ of exact exchange, and HISS is a double range-separated hybrid. Each site is an O that was chosen at random, apart from its cell's others. \"HSE06, relaxed\" is no single point, but has each structure converged again in HSE06. At each charge DFT relaxed starting structures about the site. Where a first round of those gave a form of the wanted sort, with an even number of electrons, a learned potential proposed more. The lowest form of that sort was taken, which needn't be the lowest in the cell. Where hops were searched, it then settled, step by step, into any lower minimum that it reaches with its charge kept, either over less than 0.2 eV or, if that minimum is no hop away, by a way no higher than its lowest hop. The film wasn't annealed about it. At −1 it's the ion N³⁻ at the chosen O's site, or within 2.5 Å of it. At 0 that N has one hole, and at +1 it's bonded to a neighbouring O, wherever the two then lie. A lone N with two holes, or one that is bonded to several O, wasn't searched. A single hole counts as trapped if two atoms have at least 0.45 of its spin in r²SCAN, by Hirshfeld's moments. r²SCAN tends to spread a hole, and to distort the film too little about it. It may find none where a hybrid would, and the hybrids' single points may bind one too weakly. That, or a missed form, would make the correlation energy U too low. A formation energy has the Fermi level at the same method's conduction edge, counts N from ½N₂ and O from ½O₂ at rest, and has Kumagai and Oba's correction for a charge's images. A level (q/q′) is the Fermi level at which those charges' lowest forms tie. Unless they say otherwise, levels are counted from the same method's conduction edge in the perfect cell, with its atoms at rest, so a positive one is in the band. The valence edge is that cell's highest filled level, and a level under it means that the holes would rather be in the band. Two charges' forms may lie at different places, and what is calculated from both then includes the energy of that move. A site that has no such form, as one that traps nothing, has no value. At 30 sites of ten such defects in three compositions, r²SCAN's search was repeated with up to twice the starts and other random shakes. Of their 55 forms, 51 kept their energy within 0.05 eV. The other four differed by 0.3 to 0.5 eV (20 to 35% of r²SCAN's mean gap), two each way, so a search can miss a lower form. In cells four times as large, relaxed again in r²SCAN at the lower cutoff and with no new search, 55 formation energies moved by 0.13 eV, and 39 levels by 0.12 (root mean squares; both about 9% of that gap). Those of charged added O, of two holes and of two trapped electrons moved by up to 0.5. At the same structures, 16 r²SCAN levels differed in VASP by 0.04 eV, and 47 formation energies by 0.08 (root mean squares; 3 and 6% of that gap). From each method's conduction edge, 27 two-electron levels of added O, and of N, F or Cl in an O's place, lay on average 0.60 eV higher in r²SCAN than in the RPA with G₀W₀'s edge, and 0.42 higher in HSE06 (20 and 14% of G₀W₀'s gap). DD-PBE0's and HISS's differed from the RPA's by 2 and 4% of it (root mean squares). No energy or level of this defect in an amorphous film was compared with a measurement, so those and their trends with composition are unchecked. In crystals, the enthalpies of making Zn₃N₂, GaN and InN from their metals' oxides and N₂, with O₂ given off, were compared with measured ones, at 298 K and with r²SCAN's harmonic modes. HSE06's were 8% too low (0.39 eV for each N; a root mean square), which misses our bar of 0.2 eV, DD-PBE0's 8%, r²SCAN's 6% and HISS's 3%. HSE06's changes between metals were off by 22% of the measured changes, within our bar of 50%. In crystalline ZnO, the (0/−1) level's depth under the conduction edge was compared with a measured optical threshold. HSE06's was 45% too shallow (0.95 eV), which misses our bar of 0.3 eV, r²SCAN's 72%, DD-PBE0's 30% and HISS's 27%, though a threshold can overstate a level's depth. There HSE06 puts most of the neutral form's hole on N, as is observed. The level's change between oxides is unchecked. HSE06's gap of amorphous InGaZnO₄ is 21% under measured ones, and DD-PBE0's and HISS's are 8 to 9% over."], "members": [{"member": "cell 1, site 136 (Ga3)", "r²SCAN": 4.25, "HSE06": 4.34, "DD-PBE0": 4.34, "HISS": 4.39, "HSE06, relaxed": 4.34}, {"member": "cell 1, site 151 (Ga2Zn2)", "r²SCAN": 4.76, "HSE06": 4.92, "DD-PBE0": 4.95, "HISS": 4.99, "HSE06, relaxed": 4.9}, {"member": "cell 2, site 108 (Ga3)", "r²SCAN": 4.53, "HSE06": 4.65, "DD-PBE0": 4.66, "HISS": 4.72, "HSE06, relaxed": 4.64}, {"member": "cell 2, site 161 (Ga3)", "note": "Its defect led to a lower form of the cell. ", "r²SCAN": 4.5, "HSE06": 4.56, "DD-PBE0": 4.54, "HISS": 4.51, "HSE06, relaxed": 4.56}, {"member": "cell 3, site 145 (Ga3)", "r²SCAN": 4.48, "HSE06": 4.57, "DD-PBE0": 4.58, "HISS": 4.65, "HSE06, relaxed": 4.56}, {"member": "cell 3, site 162 (Ga3)", "r²SCAN": 4.62, "HSE06": 4.7, "DD-PBE0": 4.72, "HISS": 4.79, "HSE06, relaxed": 4.71}, {"member": "cell 4, site 130 (Ga3)", "r²SCAN": 4.67, "HSE06": 4.75, "DD-PBE0": 4.76, "HISS": 4.83, "HSE06, relaxed": 4.75}, {"member": "cell 4, site 169 (Ga3)", "r²SCAN": 4.37, "HSE06": 4.45, "DD-PBE0": 4.44, "HISS": 4.49, "HSE06, relaxed": 4.45}, {"member": "cell 5, site 133 (Ga2Zn)", "r²SCAN": 4.38, "HSE06": 4.48, "DD-PBE0": 4.49, "HISS": 4.54, "HSE06, relaxed": 4.48}, {"member": "cell 5, site 72 (Ga3)", "r²SCAN": 4.39, "HSE06": 4.48, "DD-PBE0": 4.48, "HISS": 4.54, "HSE06, relaxed": 4.48}, {"member": "cell 6, site 113 (Ga3)", "r²SCAN": 4.68, "HSE06": 4.79, "DD-PBE0": 4.8, "HISS": 4.86, "HSE06, relaxed": 4.78}, {"member": "cell 6, site 141 (Ga2Zn)", "r²SCAN": 4.62, "HSE06": 4.72, "DD-PBE0": 4.72, "HISS": 4.78, "HSE06, relaxed": 4.72}, {"member": "cell 7, site 167 (Ga2Zn)", "r²SCAN": 4.84, "HSE06": 4.92, "DD-PBE0": 4.93, "HISS": 4.99, "HSE06, relaxed": 4.92}, {"member": "cell 7, site 93 (Ga3)", "r²SCAN": 4.66, "HSE06": 4.75, "DD-PBE0": 4.76, "HISS": 4.83, "HSE06, relaxed": 4.75}, {"member": "cell 8, site 132 (Ga3)", "r²SCAN": 4.64, "HSE06": 4.72, "DD-PBE0": 4.72, "HISS": 4.77, "HSE06, relaxed": 4.71}, {"member": "cell 8, site 161 (Ga2Zn)", "r²SCAN": 4.49, "HSE06": 4.58, "DD-PBE0": 4.6, "HISS": 4.71, "HSE06, relaxed": 4.57}], "agreement": {"margin": 0.05, "all methods": {"on_each_member's_sign": {"agree": 16, "disagree": 0}, "on_each_pair's_order": {"agree": 92, "disagree": 0, "too_close_to_tell": 28}}, "HSE06 against r²SCAN": {"on_each_member's_sign": {"agree": 16, "disagree": 0}, "on_each_pair's_order": {"agree": 96, "disagree": 0, "too_close_to_tell": 24}, "mean_difference": 0.0938, "mean_absolute_difference_as_percent_of_the_mean_size": 2.1, "mean_absolute_difference_in_changes_between_members_as_percent_of_their_mean_size": 12.3}, "DD-PBE0 against r²SCAN": {"on_each_member's_sign": {"agree": 16, "disagree": 0}, "on_each_pair's_order": {"agree": 96, "disagree": 0, "too_close_to_tell": 24}, "mean_difference": 0.101, "mean_absolute_difference_as_percent_of_the_mean_size": 2.2, "mean_absolute_difference_in_changes_between_members_as_percent_of_their_mean_size": 17.4}, "HISS against r²SCAN": {"on_each_member's_sign": {"agree": 16, "disagree": 0}, "on_each_pair's_order": {"agree": 93, "disagree": 0, "too_close_to_tell": 27}, "mean_difference": 0.157, "mean_absolute_difference_as_percent_of_the_mean_size": 3.4, "mean_absolute_difference_in_changes_between_members_as_percent_of_their_mean_size": 26.5}, "HSE06, relaxed against r²SCAN": {"on_each_member's_sign": {"agree": 16, "disagree": 0}, "on_each_pair's_order": {"agree": 97, "disagree": 0, "too_close_to_tell": 23}, "mean_difference": 0.09, "mean_absolute_difference_as_percent_of_the_mean_size": 2.0, "mean_absolute_difference_in_changes_between_members_as_percent_of_their_mean_size": 10.5}}}, {"quantity": "the formation energy at charge −1, in eV", "methods_and_checks": ["Plane-wave PAW DFT in our DFT code, in periodic amorphous cells of about 72 metal atoms that a learned potential quenched and r²SCAN relaxed. r²SCAN found the structures, and the hybrids are single points there. DD-PBE0 has 1/ε∞ of exact exchange, and HISS is a double range-separated hybrid. Each site is an O that was chosen at random, apart from its cell's others. \"HSE06, relaxed\" is no single point, but has each structure converged again in HSE06. At each charge DFT relaxed starting structures about the site. Where a first round of those gave a form of the wanted sort, with an even number of electrons, a learned potential proposed more. The lowest form of that sort was taken, which needn't be the lowest in the cell. Where hops were searched, it then settled, step by step, into any lower minimum that it reaches with its charge kept, either over less than 0.2 eV or, if that minimum is no hop away, by a way no higher than its lowest hop. The film wasn't annealed about it. At −1 it's the ion N³⁻ at the chosen O's site, or within 2.5 Å of it. At 0 that N has one hole, and at +1 it's bonded to a neighbouring O, wherever the two then lie. A lone N with two holes, or one that is bonded to several O, wasn't searched. A single hole counts as trapped if two atoms have at least 0.45 of its spin in r²SCAN, by Hirshfeld's moments. r²SCAN tends to spread a hole, and to distort the film too little about it. It may find none where a hybrid would, and the hybrids' single points may bind one too weakly. That, or a missed form, would make the correlation energy U too low. A formation energy has the Fermi level at the same method's conduction edge, counts N from ½N₂ and O from ½O₂ at rest, and has Kumagai and Oba's correction for a charge's images. A level (q/q′) is the Fermi level at which those charges' lowest forms tie. Unless they say otherwise, levels are counted from the same method's conduction edge in the perfect cell, with its atoms at rest, so a positive one is in the band. The valence edge is that cell's highest filled level, and a level under it means that the holes would rather be in the band. Two charges' forms may lie at different places, and what is calculated from both then includes the energy of that move. A site that has no such form, as one that traps nothing, has no value. At 30 sites of ten such defects in three compositions, r²SCAN's search was repeated with up to twice the starts and other random shakes. Of their 55 forms, 51 kept their energy within 0.05 eV. The other four differed by 0.3 to 0.5 eV (20 to 35% of r²SCAN's mean gap), two each way, so a search can miss a lower form. In cells four times as large, relaxed again in r²SCAN at the lower cutoff and with no new search, 55 formation energies moved by 0.13 eV, and 39 levels by 0.12 (root mean squares; both about 9% of that gap). Those of charged added O, of two holes and of two trapped electrons moved by up to 0.5. At the same structures, 16 r²SCAN levels differed in VASP by 0.04 eV, and 47 formation energies by 0.08 (root mean squares; 3 and 6% of that gap). From each method's conduction edge, 27 two-electron levels of added O, and of N, F or Cl in an O's place, lay on average 0.60 eV higher in r²SCAN than in the RPA with G₀W₀'s edge, and 0.42 higher in HSE06 (20 and 14% of G₀W₀'s gap). DD-PBE0's and HISS's differed from the RPA's by 2 and 4% of it (root mean squares). No energy or level of this defect in an amorphous film was compared with a measurement, so those and their trends with composition are unchecked. In crystals, the enthalpies of making Zn₃N₂, GaN and InN from their metals' oxides and N₂, with O₂ given off, were compared with measured ones, at 298 K and with r²SCAN's harmonic modes. HSE06's were 8% too low (0.39 eV for each N; a root mean square), which misses our bar of 0.2 eV, DD-PBE0's 8%, r²SCAN's 6% and HISS's 3%. HSE06's changes between metals were off by 22% of the measured changes, within our bar of 50%. In crystalline ZnO, the (0/−1) level's depth under the conduction edge was compared with a measured optical threshold. HSE06's was 45% too shallow (0.95 eV), which misses our bar of 0.3 eV, r²SCAN's 72%, DD-PBE0's 30% and HISS's 27%, though a threshold can overstate a level's depth. There HSE06 puts most of the neutral form's hole on N, as is observed. The level's change between oxides is unchecked. HSE06's gap of amorphous InGaZnO₄ is 21% under measured ones, and DD-PBE0's and HISS's are 8 to 9% over."], "members": [{"member": "cell 1, site 136 (Ga3)", "note": "Its own metals are Ga3Zn.", "r²SCAN": 3.25, "HSE06": 2.97, "DD-PBE0": 2.5, "HISS": 2.79, "HSE06, relaxed": 2.94}, {"member": "cell 1, site 151 (Ga2Zn2)", "r²SCAN": 3.46, "HSE06": 3.16, "DD-PBE0": 2.63, "HISS": 2.86, "HSE06, relaxed": 3.13}, {"member": "cell 2, site 108 (Ga3)", "r²SCAN": 3.12, "HSE06": 2.83, "DD-PBE0": 2.31, "HISS": 2.54, "HSE06, relaxed": 2.8}, {"member": "cell 2, site 161 (Ga3)", "note": "Its defect led to a lower form of the cell. ", "r²SCAN": 3.66, "HSE06": 3.37, "DD-PBE0": 2.84, "HISS": 3.06, "HSE06, relaxed": 3.34}, {"member": "cell 3, site 145 (Ga3)", "r²SCAN": 3.66, "HSE06": 3.37, "DD-PBE0": 2.86, "HISS": 3.11, "HSE06, relaxed": 3.34}, {"member": "cell 3, site 162 (Ga3)", "note": "Its own metals are Ga3Zn.", "r²SCAN": 3.57, "HSE06": 3.29, "DD-PBE0": 2.81, "HISS": 3.13, "HSE06, relaxed": 3.26}, {"member": "cell 4, site 130 (Ga3)", "r²SCAN": 3.31, "HSE06": 3.1, "DD-PBE0": 2.62, "HISS": 2.91, "HSE06, relaxed": 3.08}, {"member": "cell 4, site 169 (Ga3)", "note": "Its own metals are Ga4. ", "r²SCAN": 3.1, "HSE06": 2.83, "DD-PBE0": 2.34, "HISS": 2.65, "HSE06, relaxed": 2.81}, {"member": "cell 5, site 133 (Ga2Zn)", "note": "Its own metals are Ga3Zn.", "r²SCAN": 3.31, "HSE06": 2.97, "DD-PBE0": 2.41, "HISS": 2.56, "HSE06, relaxed": 2.94}, {"member": "cell 5, site 72 (Ga3)", "r²SCAN": 3.32, "HSE06": 3.06, "DD-PBE0": 2.55, "HISS": 2.77, "HSE06, relaxed": 3.05}, {"member": "cell 6, site 113 (Ga3)", "r²SCAN": 3.07, "HSE06": 2.77, "DD-PBE0": 2.24, "HISS": 2.45, "HSE06, relaxed": 2.73}, {"member": "cell 6, site 141 (Ga2Zn)", "note": "Its own metals are Ga3Zn.", "r²SCAN": 3.55, "HSE06": 3.24, "DD-PBE0": 2.73, "HISS": 2.99, "HSE06, relaxed": 3.21}, {"member": "cell 7, site 167 (Ga2Zn)", "note": "Its own metals are Ga3Zn.", "r²SCAN": 3.65, "HSE06": 3.41, "DD-PBE0": 2.93, "HISS": 3.27, "HSE06, relaxed": 3.38}, {"member": "cell 7, site 93 (Ga3)", "note": "Its own metals are Ga4.", "r²SCAN": 3.22, "HSE06": 2.94, "DD-PBE0": 2.45, "HISS": 2.78, "HSE06, relaxed": 2.91}, {"member": "cell 8, site 132 (Ga3)", "r²SCAN": 3.65, "HSE06": 3.4, "DD-PBE0": 2.9, "HISS": 3.17, "HSE06, relaxed": 3.38}, {"member": "cell 8, site 161 (Ga2Zn)", "note": "Its own metals are Ga3Zn.", "r²SCAN": 3.21, "HSE06": 2.91, "DD-PBE0": 2.41, "HISS": 2.68, "HSE06, relaxed": 2.89}], "agreement": {"margin": 0.05, "all methods": {"on_each_member's_sign": {"agree": 16, "disagree": 0}, "on_each_pair's_order": {"agree": 92, "disagree": 5, "too_close_to_tell": 23}}, "HSE06 against r²SCAN": {"on_each_member's_sign": {"agree": 16, "disagree": 0}, "on_each_pair's_order": {"agree": 102, "disagree": 0, "too_close_to_tell": 18}, "mean_difference": -0.281, "mean_absolute_difference_as_percent_of_the_mean_size": 8.3, "mean_absolute_difference_in_changes_between_members_as_percent_of_their_mean_size": 13.4}, "DD-PBE0 against r²SCAN": {"on_each_member's_sign": {"agree": 16, "disagree": 0}, "on_each_pair's_order": {"agree": 97, "disagree": 1, "too_close_to_tell": 22}, "mean_difference": -0.786, "mean_absolute_difference_as_percent_of_the_mean_size": 23.2, "mean_absolute_difference_in_changes_between_members_as_percent_of_their_mean_size": 22.7}, "HISS against r²SCAN": {"on_each_member's_sign": {"agree": 16, "disagree": 0}, "on_each_pair's_order": {"agree": 92, "disagree": 5, "too_close_to_tell": 23}, "mean_difference": -0.524, "mean_absolute_difference_as_percent_of_the_mean_size": 15.5, "mean_absolute_difference_in_changes_between_members_as_percent_of_their_mean_size": 43.7}, "HSE06, relaxed against r²SCAN": {"on_each_member's_sign": {"agree": 16, "disagree": 0}, "on_each_pair's_order": {"agree": 100, "disagree": 0, "too_close_to_tell": 20}, "mean_difference": -0.308, "mean_absolute_difference_as_percent_of_the_mean_size": 9.1, "mean_absolute_difference_in_changes_between_members_as_percent_of_their_mean_size": 15.2}}}, {"quantity": "the energy of filling the same site's vacancy from ½N₂, from charge 0 to −1, with electrons at the conduction edge, in eV", "methods_and_checks": ["Plane-wave PAW DFT in our DFT code, in periodic amorphous cells of about 72 metal atoms that a learned potential quenched and r²SCAN relaxed. r²SCAN found the structures, and the hybrids are single points there. DD-PBE0 has 1/ε∞ of exact exchange, and HISS is a double range-separated hybrid. Each site is an O that was chosen at random, apart from its cell's others. \"HSE06, relaxed\" is no single point, but has each structure converged again in HSE06. At each charge DFT relaxed starting structures about the site. Where a first round of those gave a form of the wanted sort, with an even number of electrons, a learned potential proposed more. The lowest form of that sort was taken, which needn't be the lowest in the cell. Where hops were searched, it then settled, step by step, into any lower minimum that it reaches with its charge kept, either over less than 0.2 eV or, if that minimum is no hop away, by a way no higher than its lowest hop. The film wasn't annealed about it. At −1 it's the ion N³⁻ at the chosen O's site, or within 2.5 Å of it. At 0 that N has one hole, and at +1 it's bonded to a neighbouring O, wherever the two then lie. A lone N with two holes, or one that is bonded to several O, wasn't searched. A single hole counts as trapped if two atoms have at least 0.45 of its spin in r²SCAN, by Hirshfeld's moments. r²SCAN tends to spread a hole, and to distort the film too little about it. It may find none where a hybrid would, and the hybrids' single points may bind one too weakly. That, or a missed form, would make the correlation energy U too low. A formation energy has the Fermi level at the same method's conduction edge, counts N from ½N₂ and O from ½O₂ at rest, and has Kumagai and Oba's correction for a charge's images. A level (q/q′) is the Fermi level at which those charges' lowest forms tie. Unless they say otherwise, levels are counted from the same method's conduction edge in the perfect cell, with its atoms at rest, so a positive one is in the band. The valence edge is that cell's highest filled level, and a level under it means that the holes would rather be in the band. Two charges' forms may lie at different places, and what is calculated from both then includes the energy of that move. A site that has no such form, as one that traps nothing, has no value. At 30 sites of ten such defects in three compositions, r²SCAN's search was repeated with up to twice the starts and other random shakes. Of their 55 forms, 51 kept their energy within 0.05 eV. The other four differed by 0.3 to 0.5 eV (20 to 35% of r²SCAN's mean gap), two each way, so a search can miss a lower form. In cells four times as large, relaxed again in r²SCAN at the lower cutoff and with no new search, 55 formation energies moved by 0.13 eV, and 39 levels by 0.12 (root mean squares; both about 9% of that gap). Those of charged added O, of two holes and of two trapped electrons moved by up to 0.5. At the same structures, 16 r²SCAN levels differed in VASP by 0.04 eV, and 47 formation energies by 0.08 (root mean squares; 3 and 6% of that gap). From each method's conduction edge, 27 two-electron levels of added O, and of N, F or Cl in an O's place, lay on average 0.60 eV higher in r²SCAN than in the RPA with G₀W₀'s edge, and 0.42 higher in HSE06 (20 and 14% of G₀W₀'s gap). DD-PBE0's and HISS's differed from the RPA's by 2 and 4% of it (root mean squares). No energy or level of this defect in an amorphous film was compared with a measurement, so those and their trends with composition are unchecked. In crystals, the enthalpies of making Zn₃N₂, GaN and InN from their metals' oxides and N₂, with O₂ given off, were compared with measured ones, at 298 K and with r²SCAN's harmonic modes. HSE06's were 8% too low (0.39 eV for each N; a root mean square), which misses our bar of 0.2 eV, DD-PBE0's 8%, r²SCAN's 6% and HISS's 3%. HSE06's changes between metals were off by 22% of the measured changes, within our bar of 50%. In crystalline ZnO, the (0/−1) level's depth under the conduction edge was compared with a measured optical threshold. HSE06's was 45% too shallow (0.95 eV), which misses our bar of 0.3 eV, r²SCAN's 72%, DD-PBE0's 30% and HISS's 27%, though a threshold can overstate a level's depth. There HSE06 puts most of the neutral form's hole on N, as is observed. The level's change between oxides is unchecked. HSE06's gap of amorphous InGaZnO₄ is 21% under measured ones, and DD-PBE0's and HISS's are 8 to 9% over."], "members": [{"member": "cell 1, site 136 (Ga3)", "r²SCAN": -0.94, "HSE06": -1.08, "DD-PBE0": -1.72, "HISS": -1.79, "HSE06, relaxed": -1.1}, {"member": "cell 1, site 151 (Ga2Zn2)", "r²SCAN": -0.64, "HSE06": -0.74, "DD-PBE0": -1.36, "HISS": -1.29, "HSE06, relaxed": -0.76}, {"member": "cell 2, site 108 (Ga3)", "r²SCAN": -0.19, "HSE06": -0.3, "DD-PBE0": -0.92, "HISS": -0.9, "HSE06, relaxed": -0.32}, {"member": "cell 3, site 162 (Ga3)", "r²SCAN": -0.78, "HSE06": -0.85, "DD-PBE0": -1.43, "HISS": -1.39, "HSE06, relaxed": -0.88}, {"member": "cell 4, site 130 (Ga3)", "r²SCAN": -0.26, "HSE06": -0.3, "DD-PBE0": -0.9, "HISS": -0.87, "HSE06, relaxed": -0.32}, {"member": "cell 5, site 133 (Ga2Zn)", "r²SCAN": -0.35, "HSE06": -0.41, "DD-PBE0": -0.97, "HISS": -0.92, "HSE06, relaxed": -0.45}, {"member": "cell 5, site 72 (Ga3)", "r²SCAN": -1.0, "HSE06": -1.13, "DD-PBE0": -1.75, "HISS": -1.88, "HSE06, relaxed": -1.14}, {"member": "cell 6, site 113 (Ga3)", "r²SCAN": -0.61, "HSE06": -0.69, "DD-PBE0": -1.29, "HISS": -1.25, "HSE06, relaxed": -0.72}, {"member": "cell 6, site 141 (Ga2Zn)", "r²SCAN": -0.15, "HSE06": -0.31, "DD-PBE0": -0.96, "HISS": -1.0, "HSE06, relaxed": -0.33}, {"member": "cell 7, site 167 (Ga2Zn)", "r²SCAN": 0.47, "HSE06": 0.39, "DD-PBE0": -0.22, "HISS": -0.17, "HSE06, relaxed": 0.36}, {"member": "cell 7, site 93 (Ga3)", "r²SCAN": -0.79, "HSE06": -0.85, "DD-PBE0": -1.42, "HISS": -1.34, "HSE06, relaxed": -0.88}, {"member": "cell 8, site 132 (Ga3)", "r²SCAN": -0.93, "HSE06": -1.01, "DD-PBE0": -1.6, "HISS": -1.6, "HSE06, relaxed": -1.03}, {"member": "cell 8, site 161 (Ga2Zn)", "r²SCAN": -0.59, "HSE06": -0.7, "DD-PBE0": -1.3, "HISS": -1.3, "HSE06, relaxed": -0.72}], "agreement": {"margin": 0.05, "all methods": {"on_each_member's_sign": {"agree": 12, "disagree": 1}, "on_each_pair's_order": {"agree": 64, "disagree": 2, "too_close_to_tell": 12}}, "HSE06 against r²SCAN": {"on_each_member's_sign": {"agree": 13, "disagree": 0}, "on_each_pair's_order": {"agree": 69, "disagree": 0, "too_close_to_tell": 9}, "mean_difference": -0.0938, "mean_absolute_difference_as_percent_of_the_mean_size": 15.8, "mean_absolute_difference_in_changes_between_members_as_percent_of_their_mean_size": 8.8}, "DD-PBE0 against r²SCAN": {"on_each_member's_sign": {"agree": 12, "disagree": 1}, "on_each_pair's_order": {"agree": 67, "disagree": 1, "too_close_to_tell": 10}, "mean_difference": -0.698, "mean_absolute_difference_as_percent_of_the_mean_size": 117.9, "mean_absolute_difference_in_changes_between_members_as_percent_of_their_mean_size": 14.8}, "HISS against r²SCAN": {"on_each_member's_sign": {"agree": 12, "disagree": 1}, "on_each_pair's_order": {"agree": 65, "disagree": 2, "too_close_to_tell": 11}, "mean_difference": -0.688, "mean_absolute_difference_as_percent_of_the_mean_size": 116.1, "mean_absolute_difference_in_changes_between_members_as_percent_of_their_mean_size": 26.4}, "HSE06, relaxed against r²SCAN": {"on_each_member's_sign": {"agree": 13, "disagree": 0}, "on_each_pair's_order": {"agree": 69, "disagree": 0, "too_close_to_tell": 9}, "mean_difference": -0.118, "mean_absolute_difference_as_percent_of_the_mean_size": 19.9, "mean_absolute_difference_in_changes_between_members_as_percent_of_their_mean_size": 7.6}}}, {"quantity": "the energy of filling the same site's vacancy from ½N₂, from charge +2 to −1, with electrons at the conduction edge, in eV", "methods_and_checks": ["Plane-wave PAW DFT in our DFT code, in periodic amorphous cells of about 72 metal atoms that a learned potential quenched and r²SCAN relaxed. r²SCAN found the structures, and the hybrids are single points there. DD-PBE0 has 1/ε∞ of exact exchange, and HISS is a double range-separated hybrid. Each site is an O that was chosen at random, apart from its cell's others. \"HSE06, relaxed\" is no single point, but has each structure converged again in HSE06. At each charge DFT relaxed starting structures about the site. Where a first round of those gave a form of the wanted sort, with an even number of electrons, a learned potential proposed more. The lowest form of that sort was taken, which needn't be the lowest in the cell. Where hops were searched, it then settled, step by step, into any lower minimum that it reaches with its charge kept, either over less than 0.2 eV or, if that minimum is no hop away, by a way no higher than its lowest hop. The film wasn't annealed about it. At −1 it's the ion N³⁻ at the chosen O's site, or within 2.5 Å of it. At 0 that N has one hole, and at +1 it's bonded to a neighbouring O, wherever the two then lie. A lone N with two holes, or one that is bonded to several O, wasn't searched. A single hole counts as trapped if two atoms have at least 0.45 of its spin in r²SCAN, by Hirshfeld's moments. r²SCAN tends to spread a hole, and to distort the film too little about it. It may find none where a hybrid would, and the hybrids' single points may bind one too weakly. That, or a missed form, would make the correlation energy U too low. A formation energy has the Fermi level at the same method's conduction edge, counts N from ½N₂ and O from ½O₂ at rest, and has Kumagai and Oba's correction for a charge's images. A level (q/q′) is the Fermi level at which those charges' lowest forms tie. Unless they say otherwise, levels are counted from the same method's conduction edge in the perfect cell, with its atoms at rest, so a positive one is in the band. The valence edge is that cell's highest filled level, and a level under it means that the holes would rather be in the band. Two charges' forms may lie at different places, and what is calculated from both then includes the energy of that move. A site that has no such form, as one that traps nothing, has no value. At 30 sites of ten such defects in three compositions, r²SCAN's search was repeated with up to twice the starts and other random shakes. Of their 55 forms, 51 kept their energy within 0.05 eV. The other four differed by 0.3 to 0.5 eV (20 to 35% of r²SCAN's mean gap), two each way, so a search can miss a lower form. In cells four times as large, relaxed again in r²SCAN at the lower cutoff and with no new search, 55 formation energies moved by 0.13 eV, and 39 levels by 0.12 (root mean squares; both about 9% of that gap). Those of charged added O, of two holes and of two trapped electrons moved by up to 0.5. At the same structures, 16 r²SCAN levels differed in VASP by 0.04 eV, and 47 formation energies by 0.08 (root mean squares; 3 and 6% of that gap). From each method's conduction edge, 27 two-electron levels of added O, and of N, F or Cl in an O's place, lay on average 0.60 eV higher in r²SCAN than in the RPA with G₀W₀'s edge, and 0.42 higher in HSE06 (20 and 14% of G₀W₀'s gap). DD-PBE0's and HISS's differed from the RPA's by 2 and 4% of it (root mean squares). No energy or level of this defect in an amorphous film was compared with a measurement, so those and their trends with composition are unchecked. In crystals, the enthalpies of making Zn₃N₂, GaN and InN from their metals' oxides and N₂, with O₂ given off, were compared with measured ones, at 298 K and with r²SCAN's harmonic modes. HSE06's were 8% too low (0.39 eV for each N; a root mean square), which misses our bar of 0.2 eV, DD-PBE0's 8%, r²SCAN's 6% and HISS's 3%. HSE06's changes between metals were off by 22% of the measured changes, within our bar of 50%. In crystalline ZnO, the (0/−1) level's depth under the conduction edge was compared with a measured optical threshold. HSE06's was 45% too shallow (0.95 eV), which misses our bar of 0.3 eV, r²SCAN's 72%, DD-PBE0's 30% and HISS's 27%, though a threshold can overstate a level's depth. There HSE06 puts most of the neutral form's hole on N, as is observed. The level's change between oxides is unchecked. HSE06's gap of amorphous InGaZnO₄ is 21% under measured ones, and DD-PBE0's and HISS's are 8 to 9% over."], "members": [{"member": "cell 1, site 136 (Ga3)", "r²SCAN": -2.67, "HSE06": -3.29, "DD-PBE0": -4.95, "HISS": -4.67, "HSE06, relaxed": -3.36}, {"member": "cell 1, site 151 (Ga2Zn2)", "r²SCAN": -1.74, "HSE06": -2.43, "DD-PBE0": -4.17, "HISS": -3.87, "HSE06, relaxed": -2.49}, {"member": "cell 3, site 162 (Ga3)", "r²SCAN": -1.01, "HSE06": -1.63, "DD-PBE0": -3.29, "HISS": -2.87, "HSE06, relaxed": -1.7}, {"member": "cell 4, site 130 (Ga3)", "r²SCAN": -1.43, "HSE06": -2.0, "DD-PBE0": -3.66, "HISS": -3.38, "HSE06, relaxed": -2.06}, {"member": "cell 5, site 133 (Ga2Zn)", "r²SCAN": -1.13, "HSE06": -1.78, "DD-PBE0": -3.45, "HISS": -3.14, "HSE06, relaxed": -1.88}, {"member": "cell 5, site 72 (Ga3)", "r²SCAN": -1.82, "HSE06": -2.6, "DD-PBE0": -4.41, "HISS": -4.4, "HSE06, relaxed": -2.64}, {"member": "cell 6, site 113 (Ga3)", "r²SCAN": -2.6, "HSE06": -3.21, "DD-PBE0": -4.93, "HISS": -4.72, "HSE06, relaxed": -3.28}, {"member": "cell 6, site 141 (Ga2Zn)", "r²SCAN": -1.08, "HSE06": -1.68, "DD-PBE0": -3.27, "HISS": -2.79, "HSE06, relaxed": -1.75}, {"member": "cell 7, site 167 (Ga2Zn)", "r²SCAN": -0.91, "HSE06": -1.51, "DD-PBE0": -3.19, "HISS": -2.8, "HSE06, relaxed": -1.59}, {"member": "cell 7, site 93 (Ga3)", "r²SCAN": -0.65, "HSE06": -1.19, "DD-PBE0": -2.76, "HISS": -2.24, "HSE06, relaxed": -1.26}, {"member": "cell 8, site 132 (Ga3)", "r²SCAN": -0.73, "HSE06": -1.3, "DD-PBE0": -2.96, "HISS": -2.58, "HSE06, relaxed": -1.37}, {"member": "cell 8, site 161 (Ga2Zn)", "r²SCAN": -1.81, "HSE06": -2.45, "DD-PBE0": -4.12, "HISS": -3.8, "HSE06, relaxed": -2.49}], "agreement": {"margin": 0.05, "all methods": {"on_each_member's_sign": {"agree": 12, "disagree": 0}, "on_each_pair's_order": {"agree": 60, "disagree": 2, "too_close_to_tell": 4}}, "HSE06 against r²SCAN": {"on_each_member's_sign": {"agree": 12, "disagree": 0}, "on_each_pair's_order": {"agree": 62, "disagree": 0, "too_close_to_tell": 4}, "mean_difference": -0.624, "mean_absolute_difference_as_percent_of_the_mean_size": 42.6, "mean_absolute_difference_in_changes_between_members_as_percent_of_their_mean_size": 8.8}, "DD-PBE0 against r²SCAN": {"on_each_member's_sign": {"agree": 12, "disagree": 0}, "on_each_pair's_order": {"agree": 61, "disagree": 0, "too_close_to_tell": 5}, "mean_difference": -2.3, "mean_absolute_difference_as_percent_of_the_mean_size": 156.9, "mean_absolute_difference_in_changes_between_members_as_percent_of_their_mean_size": 16.8}, "HISS against r²SCAN": {"on_each_member's_sign": {"agree": 12, "disagree": 0}, "on_each_pair's_order": {"agree": 60, "disagree": 2, "too_close_to_tell": 4}, "mean_difference": -1.97, "mean_absolute_difference_as_percent_of_the_mean_size": 134.7, "mean_absolute_difference_in_changes_between_members_as_percent_of_their_mean_size": 34.2}, "HSE06, relaxed against r²SCAN": {"on_each_member's_sign": {"agree": 12, "disagree": 0}, "on_each_pair's_order": {"agree": 62, "disagree": 0, "too_close_to_tell": 4}, "mean_difference": -0.691, "mean_absolute_difference_as_percent_of_the_mean_size": 47.2, "mean_absolute_difference_in_changes_between_members_as_percent_of_their_mean_size": 8.3}}}]}